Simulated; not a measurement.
{"material": "Si in Ta at 650 K", "family": "solutes at the grain boundaries of liners, plugs and other chip metals", "design": {"metal": "Ta", "solute": "Si", "kelvin": 650}, "subject": "A solute's segregation to high-angle grain boundaries of a metal", "method": "The DFT code: r²SCAN with PAW at 420 eV and Gaussian smearing of 0.2 eV, extrapolated to none, with spin where the host is Co, and a starting spin on solutes that may keep one. One solute lies in a crystal of 96 to 128 atoms, or at one of three high-angle boundaries in a periodic bicrystal of 80 to 112. The learned potential PET-OMat (or PET-MAD, for Ti, and for O and F in Co, Mo and W) picks up to four sites at each, and DFT relaxes them. The boundaries' widths, the harmonic vibrations and the thermal expansion come from such a potential. White and Coghlan's isotherm combines the sites. Each energy is corrected, from DFT's stress, for the strain that the cell would release if the grain could swell or the boundary widen. The boundary's stiffness is the potential's.", "check_against_measurements": {"summary": "No usable free energy of one solute was found measured in any of these metals, so the checks are on others. On fourteen pairs in Cu, Ni, Al, Pt and Nb, the change between two solutes was 0.28 eV off, against 0.46 for predicting no change, and on ten in Fe it was 0.55 against 0.35, mostly since P and S were 1.1 and 0.7 eV too strong, with nearly every large change in the right direction. The measured values were about 0.6 of ours, so the error grows with the strength. Four pairs in hcp metals were checked, which is too few for a verdict. Ca and Y in Mg (−0.37 and −0.25 eV) were near the −0.32 and −0.27 that we derived from single boundaries' profiles (Mouhib 2024, whose own value from the peak is about −0.16, and Robson 2016). Co and Cr in Zr were too strong by 1.2 and 0.5 eV, against tracer diffusion's −0.07 and 0 (Corvalán Moya 2007), and the cause is unchecked. In an as-grown Ru film, which needn't be at equilibrium, one impurity that segregates in our calculation wasn't enriched at the boundaries (Wang and co-workers). Nothing checks the deepest site or the added volume, and the clean boundaries' energies, which the reports print, failed a check against hot metals, by threefold in W and Mo.", "properties": {"free energy of segregation to the boundaries": {"bar": "unchecked", "least_change_taken_as_resolved": "0.7 eV"}}, "failed": {"a clean boundary's energy": "an error in a change of 0.60 in the logarithm, against a bar of 0.30 and 0.50 for predicting no change"}}, "limits": "Three ordered boundaries stand for a polycrystal's. The sites fill independently, so solutes neither attract nor repel one another, beyond their own images 5 to 10 Å away. Whether the solute would dissolve or precipitate isn't tested. A site is set aside if the boundary rebuilds around it and stays so without the solute. In the small cell one grain can slide about 1 Å towards a solute. Such sites are kept, and their number is rough. A solute with no preference comes out near −0.05 eV, since the sites that are counted can make several monolayers. The boundaries in Ti, hcp Co and Au include twins or other boundaries of low energy, since some that are more general rebuild in the potential. r²SCAN in the DFT code gives hcp Co a fault of −75 mJ/m², against a measured 27 (Korner 1983), and magnetises Pd, which is held nonmagnetic here. The causes are unchecked. A solute with spin starts from one state in each cell, and no lower one is sought. In test cells of non-magnetic metals, of which only Cu's had a grain boundary, other starts lowered none by more than 0.13 eV, except Co in Au (0.7 eV). At the twist boundaries of Ti and hcp Co, the k-mesh lacks some of the cell's symmetry along its long axis, which the DFT code may warn of. The effect wasn't measured.", "values": [{"property": "volume that one dissolved atom adds", "value": -4.976, "unit": "Å³"}, {"property": "free energy of segregation to the boundaries", "value": -1.446, "unit": "eV"}, {"property": "segregation energy at the deepest site that was calculated", "value": -1.652, "unit": "eV"}], "free_energy_of_segregation_eV_by_kelvin": {"400": -1.421, "500": -1.429, "600": -1.44, "700": -1.452, "800": -1.466, "900": -1.479}, "report": "Ta is bcc here, with a = 3.305 Å and a bulk modulus of 202 GPa.\nIn the grain, Si (in place of one Ta, 14 neighbours at 2.84–3.30 Å and the next at 4.67) changes the volume by -4.98 Å³, or -28% of one Ta atom's. The learned potential PET-OMat relaxed that cell, and r²SCAN relaxed it further.\nThe energy to move one Si from the grain to each site, without vibrations, so that a negative one attracts it. The learned potential PET-OMat picked and first relaxed these sites, and r²SCAN in the DFT code relaxed them further wherever its forces asked for that. A site's number names a place in that clean boundary, and is the same for every solute in this metal. Its count can take in other sites that are nearly alike.\n  Σ11(332) tilt, clean 1.24 J/m² at 0 K:\n    -1.40 eV, counted as 7.8 sites/nm² (in place of one Ta, with the grains slid, 12 neighbours at 2.58–3.29 Å and the next at 4.37)\n  Σ5(310) tilt, clean 1.55 J/m² at 0 K:\n    -1.39 eV, counted as 11.6 sites/nm² (in place of one Ta, 0.6 Å from site 2, 10 neighbours at 2.52–2.96 Å and the next at 3.91)\n    -0.60 eV, counted as 11.6 sites/nm² (interstitial, with like sites only 3.14 Å apart, 9 neighbours at 2.48–3.05 Å and the next at 3.68)\n    Sites set aside, since the metal stayed rebuilt in the potential once the solute was gone: 1.\n  Σ5(210) tilt, clean 1.50 J/m² at 0 K:\n    -1.65 eV, counted as 4.1 sites/nm² (interstitial, with the grains slid, 9 neighbours at 2.50–2.96 Å and the next at 3.83)\n    -1.64 eV, counted as 4.1 sites/nm² (interstitial, 9 neighbours at 2.50–2.97 Å and the next at 3.82)\n    -1.18 eV, counted as 4.1 sites/nm² (in place of one Ta, 0.3 Å from site 2, 11 neighbours at 2.65–3.37 Å and the next at 3.75)\n    Sites set aside, since the metal stayed rebuilt in the potential once the solute was gone: 2.\nTo the three boundaries together, at 650 K and a quarter of a monolayer, the free energy of segregation is -1.45 eV. It would be -1.45 without the vibrations and thermal expansion, which are the learned potential's, on the structures that it relaxed.", "cells": [{"cell": "clean grain", "k_mesh": [4, 4, 4], "energy_eV": -1272872.4726593425, "stress_GPa": [[-0.051, 0.0, -0.0], [0.0, -0.051, 0.0], [-0.0, 0.0, -0.051]], "total_site_moment_bohr_magnetons": 0.0, "start_made_by": "the ideal lattice", "start_angstrom": {"symbols": ["Ta", "Ta", "Ta", "Ta", "Ta", "Ta", "Ta", "Ta", "Ta", "Ta", "Ta", "Ta", "Ta", "Ta", "Ta", "Ta", "Ta", "Ta", "Ta", "Ta", "Ta", "Ta", "Ta", "Ta", "Ta", "Ta", "Ta", "Ta", "Ta", "Ta", "Ta", "Ta", "Ta", "Ta", "Ta", "Ta", "Ta", "Ta", "Ta", "Ta", "Ta", "Ta", "Ta", "Ta", "Ta", "Ta", "Ta", "Ta", "Ta", "Ta", "Ta", "Ta", "Ta", "Ta", "Ta", "Ta", "Ta", "Ta", "Ta", "Ta", "Ta", "Ta", "Ta", "Ta", "Ta", "Ta", "Ta", "Ta", "Ta", "Ta", "Ta", "Ta", "Ta", "Ta", "Ta", "Ta", "Ta", "Ta", "Ta", "Ta", "Ta", "Ta", "Ta", "Ta", "Ta", "Ta", "Ta", "Ta", "Ta", "Ta", "Ta", "Ta", "Ta", "Ta", "Ta", "Ta", "Ta", "Ta", "Ta", "Ta", "Ta", "Ta", "Ta", "Ta", "Ta", "Ta", "Ta", "Ta", "Ta", "Ta", "Ta", "Ta", "Ta", "Ta", "Ta", "Ta", "Ta", "Ta", "Ta", "Ta", "Ta", "Ta", "Ta", "Ta", "Ta", "Ta", "Ta", "Ta"], "cell": [[13.2208, 0.0, 0.0], [0.0, 13.2208, 0.0], [0.0, 0.0, 13.2208]], "positions": [[0.0, 0.0, 0.0], [1.6526, 1.6526, 1.6526], [0.0, 0.0, 3.3052], [1.6526, 1.6526, 4.9578], [0.0, 0.0, 6.6104], [1.6526, 1.6526, 8.263], [0.0, 0.0, 9.9156], [1.6526, 1.6526, 11.5682], [0.0, 3.3052, 0.0], [1.6526, 4.9578, 1.6526], [0.0, 3.3052, 3.3052], [1.6526, 4.9578, 4.9578], [0.0, 3.3052, 6.6104], [1.6526, 4.9578, 8.263], [0.0, 3.3052, 9.9156], [1.6526, 4.9578, 11.5682], [0.0, 6.6104, 0.0], [1.6526, 8.263, 1.6526], [0.0, 6.6104, 3.3052], [1.6526, 8.263, 4.9578], [0.0, 6.6104, 6.6104], [1.6526, 8.263, 8.263], [0.0, 6.6104, 9.9156], [1.6526, 8.263, 11.5682], [0.0, 9.9156, 0.0], [1.6526, 11.5682, 1.6526], [0.0, 9.9156, 3.3052], [1.6526, 11.5682, 4.9578], [0.0, 9.9156, 6.6104], [1.6526, 11.5682, 8.263], [0.0, 9.9156, 9.9156], [1.6526, 11.5682, 11.5682], [3.3052, 0.0, 0.0], [4.9578, 1.6526, 1.6526], [3.3052, 0.0, 3.3052], [4.9578, 1.6526, 4.9578], [3.3052, 0.0, 6.6104], [4.9578, 1.6526, 8.263], [3.3052, 0.0, 9.9156], [4.9578, 1.6526, 11.5682], [3.3052, 3.3052, 0.0], [4.9578, 4.9578, 1.6526], [3.3052, 3.3052, 3.3052], [4.9578, 4.9578, 4.9578], [3.3052, 3.3052, 6.6104], [4.9578, 4.9578, 8.263], [3.3052, 3.3052, 9.9156], [4.9578, 4.9578, 11.5682], [3.3052, 6.6104, 0.0], [4.9578, 8.263, 1.6526], [3.3052, 6.6104, 3.3052], [4.9578, 8.263, 4.9578], [3.3052, 6.6104, 6.6104], [4.9578, 8.263, 8.263], [3.3052, 6.6104, 9.9156], [4.9578, 8.263, 11.5682], [3.3052, 9.9156, 0.0], [4.9578, 11.5682, 1.6526], [3.3052, 9.9156, 3.3052], [4.9578, 11.5682, 4.9578], [3.3052, 9.9156, 6.6104], [4.9578, 11.5682, 8.263], [3.3052, 9.9156, 9.9156], [4.9578, 11.5682, 11.5682], [6.6104, 0.0, 0.0], [8.263, 1.6526, 1.6526], [6.6104, 0.0, 3.3052], [8.263, 1.6526, 4.9578], [6.6104, 0.0, 6.6104], [8.263, 1.6526, 8.263], [6.6104, 0.0, 9.9156], [8.263, 1.6526, 11.5682], [6.6104, 3.3052, 0.0], [8.263, 4.9578, 1.6526], [6.6104, 3.3052, 3.3052], [8.263, 4.9578, 4.9578], [6.6104, 3.3052, 6.6104], [8.263, 4.9578, 8.263], [6.6104, 3.3052, 9.9156], [8.263, 4.9578, 11.5682], [6.6104, 6.6104, 0.0], [8.263, 8.263, 1.6526], [6.6104, 6.6104, 3.3052], [8.263, 8.263, 4.9578], [6.6104, 6.6104, 6.6104], [8.263, 8.263, 8.263], [6.6104, 6.6104, 9.9156], [8.263, 8.263, 11.5682], [6.6104, 9.9156, 0.0], [8.263, 11.5682, 1.6526], [6.6104, 9.9156, 3.3052], [8.263, 11.5682, 4.9578], [6.6104, 9.9156, 6.6104], [8.263, 11.5682, 8.263], [6.6104, 9.9156, 9.9156], [8.263, 11.5682, 11.5682], [9.9156, 0.0, 0.0], [11.5682, 1.6526, 1.6526], [9.9156, 0.0, 3.3052], [11.5682, 1.6526, 4.9578], [9.9156, 0.0, 6.6104], [11.5682, 1.6526, 8.263], [9.9156, 0.0, 9.9156], [11.5682, 1.6526, 11.5682], [9.9156, 3.3052, 0.0], [11.5682, 4.9578, 1.6526], [9.9156, 3.3052, 3.3052], [11.5682, 4.9578, 4.9578], [9.9156, 3.3052, 6.6104], [11.5682, 4.9578, 8.263], [9.9156, 3.3052, 9.9156], [11.5682, 4.9578, 11.5682], [9.9156, 6.6104, 0.0], [11.5682, 8.263, 1.6526], [9.9156, 6.6104, 3.3052], [11.5682, 8.263, 4.9578], [9.9156, 6.6104, 6.6104], [11.5682, 8.263, 8.263], [9.9156, 6.6104, 9.9156], [11.5682, 8.263, 11.5682], [9.9156, 9.9156, 0.0], [11.5682, 11.5682, 1.6526], [9.9156, 9.9156, 3.3052], [11.5682, 11.5682, 4.9578], [9.9156, 9.9156, 6.6104], [11.5682, 11.5682, 8.263], [9.9156, 9.9156, 9.9156], [11.5682, 11.5682, 11.5682]]}, "relaxed_by_dft_angstrom": {"symbols": ["Ta", "Ta", "Ta", "Ta", "Ta", "Ta", "Ta", "Ta", "Ta", "Ta", "Ta", "Ta", "Ta", "Ta", "Ta", "Ta", "Ta", "Ta", "Ta", "Ta", "Ta", "Ta", "Ta", "Ta", "Ta", "Ta", "Ta", "Ta", "Ta", "Ta", "Ta", "Ta", "Ta", "Ta", "Ta", "Ta", "Ta", "Ta", "Ta", "Ta", "Ta", "Ta", "Ta", "Ta", "Ta", "Ta", "Ta", "Ta", "Ta", "Ta", "Ta", "Ta", "Ta", "Ta", "Ta", "Ta", "Ta", "Ta", "Ta", "Ta", "Ta", "Ta", "Ta", "Ta", "Ta", "Ta", "Ta", "Ta", "Ta", "Ta", "Ta", "Ta", "Ta", "Ta", "Ta", "Ta", "Ta", "Ta", "Ta", "Ta", "Ta", "Ta", "Ta", "Ta", "Ta", "Ta", "Ta", "Ta", "Ta", "Ta", "Ta", "Ta", "Ta", "Ta", "Ta", "Ta", "Ta", "Ta", "Ta", "Ta", "Ta", "Ta", "Ta", "Ta", "Ta", "Ta", "Ta", "Ta", "Ta", "Ta", "Ta", "Ta", "Ta", "Ta", "Ta", "Ta", "Ta", "Ta", "Ta", "Ta", "Ta", "Ta", "Ta", "Ta", "Ta", "Ta", "Ta", "Ta"], "cell": [[13.2208, 0.0, 0.0], [0.0, 13.2208, 0.0], [0.0, 0.0, 13.2208]], "positions": [[-0.0, -0.0, -0.0], [1.6526, 1.6526, 1.6526], [-0.0, -0.0, 3.3052], [1.6526, 1.6526, 4.9578], [-0.0, -0.0, 6.6104], [1.6526, 1.6526, 8.263], [-0.0, -0.0, 9.9156], [1.6526, 1.6526, 11.5682], [-0.0, 3.3052, -0.0], [1.6526, 4.9578, 1.6526], [-0.0, 3.3052, 3.3052], [1.6526, 4.9578, 4.9578], [-0.0, 3.3052, 6.6104], [1.6526, 4.9578, 8.263], [-0.0, 3.3052, 9.9156], [1.6526, 4.9578, 11.5682], [-0.0, 6.6104, -0.0], [1.6526, 8.263, 1.6526], [-0.0, 6.6104, 3.3052], [1.6526, 8.263, 4.9578], [-0.0, 6.6104, 6.6104], [1.6526, 8.263, 8.263], [-0.0, 6.6104, 9.9156], [1.6526, 8.263, 11.5682], [-0.0, 9.9156, -0.0], [1.6526, 11.5682, 1.6526], [-0.0, 9.9156, 3.3052], [1.6526, 11.5682, 4.9578], [-0.0, 9.9156, 6.6104], [1.6526, 11.5682, 8.263], [-0.0, 9.9156, 9.9156], [1.6526, 11.5682, 11.5682], [3.3052, -0.0, -0.0], [4.9578, 1.6526, 1.6526], [3.3052, -0.0, 3.3052], [4.9578, 1.6526, 4.9578], [3.3052, -0.0, 6.6104], [4.9578, 1.6526, 8.263], [3.3052, -0.0, 9.9156], [4.9578, 1.6526, 11.5682], [3.3052, 3.3052, -0.0], [4.9578, 4.9578, 1.6526], [3.3052, 3.3052, 3.3052], [4.9578, 4.9578, 4.9578], [3.3052, 3.3052, 6.6104], [4.9578, 4.9578, 8.263], [3.3052, 3.3052, 9.9156], [4.9578, 4.9578, 11.5682], [3.3052, 6.6104, -0.0], [4.9578, 8.263, 1.6526], [3.3052, 6.6104, 3.3052], [4.9578, 8.263, 4.9578], [3.3052, 6.6104, 6.6104], [4.9578, 8.263, 8.263], [3.3052, 6.6104, 9.9156], [4.9578, 8.263, 11.5682], [3.3052, 9.9156, -0.0], [4.9578, 11.5682, 1.6526], [3.3052, 9.9156, 3.3052], [4.9578, 11.5682, 4.9578], [3.3052, 9.9156, 6.6104], [4.9578, 11.5682, 8.263], [3.3052, 9.9156, 9.9156], [4.9578, 11.5682, 11.5682], [6.6104, -0.0, -0.0], [8.263, 1.6526, 1.6526], [6.6104, -0.0, 3.3052], [8.263, 1.6526, 4.9578], [6.6104, -0.0, 6.6104], [8.263, 1.6526, 8.263], [6.6104, -0.0, 9.9156], [8.263, 1.6526, 11.5682], [6.6104, 3.3052, -0.0], [8.263, 4.9578, 1.6526], [6.6104, 3.3052, 3.3052], [8.263, 4.9578, 4.9578], [6.6104, 3.3052, 6.6104], [8.263, 4.9578, 8.263], [6.6104, 3.3052, 9.9156], [8.263, 4.9578, 11.5682], [6.6104, 6.6104, -0.0], [8.263, 8.263, 1.6526], [6.6104, 6.6104, 3.3052], [8.263, 8.263, 4.9578], [6.6104, 6.6104, 6.6104], [8.263, 8.263, 8.263], [6.6104, 6.6104, 9.9156], [8.263, 8.263, 11.5682], [6.6104, 9.9156, -0.0], [8.263, 11.5682, 1.6526], [6.6104, 9.9156, 3.3052], [8.263, 11.5682, 4.9578], [6.6104, 9.9156, 6.6104], [8.263, 11.5682, 8.263], [6.6104, 9.9156, 9.9156], [8.263, 11.5682, 11.5682], [9.9156, -0.0, -0.0], [11.5682, 1.6526, 1.6526], [9.9156, -0.0, 3.3052], [11.5682, 1.6526, 4.9578], [9.9156, -0.0, 6.6104], [11.5682, 1.6526, 8.263], [9.9156, -0.0, 9.9156], [11.5682, 1.6526, 11.5682], [9.9156, 3.3052, -0.0], [11.5682, 4.9578, 1.6526], [9.9156, 3.3052, 3.3052], [11.5682, 4.9578, 4.9578], [9.9156, 3.3052, 6.6104], [11.5682, 4.9578, 8.263], [9.9156, 3.3052, 9.9156], [11.5682, 4.9578, 11.5682], [9.9156, 6.6104, -0.0], [11.5682, 8.263, 1.6526], [9.9156, 6.6104, 3.3052], [11.5682, 8.263, 4.9578], [9.9156, 6.6104, 6.6104], [11.5682, 8.263, 8.263], [9.9156, 6.6104, 9.9156], [11.5682, 8.263, 11.5682], [9.9156, 9.9156, -0.0], [11.5682, 11.5682, 1.6526], [9.9156, 9.9156, 3.3052], [11.5682, 11.5682, 4.9578], [9.9156, 9.9156, 6.6104], [11.5682, 11.5682, 8.263], [9.9156, 9.9156, 9.9156], [11.5682, 11.5682, 11.5682]]}}, {"cell": "grain with one Si", "site": "in place of one Ta, 14 neighbours at 2.84–3.30 Å and the next at 4.67", "energy_from_the_grain_eV": 0.0, "k_mesh": [4, 4, 4], "energy_eV": -1263567.813456076, "stress_GPa": [[0.3846, 0.0, -0.0], [0.0, 0.3846, -0.0], [-0.0, -0.0, 0.3846]], "total_site_moment_bohr_magnetons": 0.0, "start_made_by": "relaxation in the learned potential PET-OMat", "start_angstrom": {"symbols": ["Si", "Ta", "Ta", "Ta", "Ta", "Ta", "Ta", "Ta", "Ta", "Ta", "Ta", "Ta", "Ta", "Ta", "Ta", "Ta", "Ta", "Ta", "Ta", "Ta", "Ta", "Ta", "Ta", "Ta", "Ta", "Ta", "Ta", "Ta", "Ta", "Ta", "Ta", "Ta", "Ta", "Ta", "Ta", "Ta", "Ta", "Ta", "Ta", "Ta", "Ta", "Ta", "Ta", "Ta", "Ta", "Ta", "Ta", "Ta", "Ta", "Ta", "Ta", "Ta", "Ta", "Ta", "Ta", "Ta", "Ta", "Ta", "Ta", "Ta", "Ta", "Ta", "Ta", "Ta", "Ta", "Ta", "Ta", "Ta", "Ta", "Ta", "Ta", "Ta", "Ta", "Ta", "Ta", "Ta", "Ta", "Ta", "Ta", "Ta", "Ta", "Ta", "Ta", "Ta", "Ta", "Ta", "Ta", "Ta", "Ta", "Ta", "Ta", "Ta", "Ta", "Ta", "Ta", "Ta", "Ta", "Ta", "Ta", "Ta", "Ta", "Ta", "Ta", "Ta", "Ta", "Ta", "Ta", "Ta", "Ta", "Ta", "Ta", "Ta", "Ta", "Ta", "Ta", "Ta", "Ta", "Ta", "Ta", "Ta", "Ta", "Ta", "Ta", "Ta", "Ta", "Ta", "Ta", "Ta"], "cell": [[13.2208, 0.0, 0.0], [0.0, 13.2208, 0.0], [0.0, 0.0, 13.2208]], "positions": [[0.000457, 0.001355, 0.004553], [1.637662, 1.63856, 1.641757], [0.000457, 0.001355, 3.308363], [1.650135, 1.651033, 4.945698], [0.000457, 0.001355, 6.614953], [1.650135, 1.651033, 8.284208], [0.000457, 0.001355, 9.921543], [1.637662, 1.63856, 11.588148], [0.000457, 3.305165, 0.004553], [1.650135, 4.942501, 1.65423], [0.000457, 3.300688, 3.303885], [1.651789, 4.959085, 4.962283], [0.000457, 3.297832, 6.614953], [1.651789, 4.959085, 8.267623], [0.000457, 3.300688, 9.92602], [1.650135, 4.942501, 11.575675], [0.000457, 6.611755, 0.004553], [1.650135, 8.28101, 1.65423], [0.000457, 6.611755, 3.301029], [1.651789, 8.264425, 4.962283], [0.000457, 6.611755, 6.614953], [1.651789, 8.264425, 8.267623], [0.000457, 6.611755, 9.928877], [1.650135, 8.28101, 11.575675], [0.000457, 9.918345, 0.004553], [1.637662, 11.584951, 1.641757], [0.000457, 9.922823, 3.303885], [1.650135, 11.572478, 4.945698], [0.000457, 9.925679, 6.614953], [1.650135, 11.572478, 8.284208], [0.000457, 9.922823, 9.92602], [1.637662, 11.584951, 11.588148], [3.304267, 0.001355, 0.004553], [4.941602, 1.651033, 1.65423], [3.29979, 0.001355, 3.303885], [4.958187, 1.652687, 4.962283], [3.296933, 0.001355, 6.614953], [4.958187, 1.652687, 8.267623], [3.29979, 0.001355, 9.92602], [4.941602, 1.651033, 11.575675], [3.29979, 3.300688, 0.004553], [4.958187, 4.959085, 1.655885], [3.309857, 3.310755, 3.313952], [4.95715, 4.958048, 4.961245], [3.300357, 3.301255, 6.614953], [4.95715, 4.958048, 8.26866], [3.309857, 3.310755, 9.915953], [4.958187, 4.959085, 11.574021], [3.296933, 6.611755, 0.004553], [4.958187, 8.264425, 1.655885], [3.300357, 6.611755, 3.304453], [4.95715, 8.265463, 4.961245], [3.305847, 6.611755, 6.614953], [4.95715, 8.265463, 8.26866], [3.300357, 6.611755, 9.925453], [4.958187, 8.264425, 11.574021], [3.29979, 9.922823, 0.004553], [4.941602, 11.572478, 1.65423], [3.309857, 9.912756, 3.313952], [4.958187, 11.570823, 4.962283], [3.300357, 9.922255, 6.614953], [4.958187, 11.570823, 8.267623], [3.309857, 9.912756, 9.915953], [4.941602, 11.572478, 11.575675], [6.610857, 0.001355, 0.004553], [8.280112, 1.651033, 1.65423], [6.610857, 0.001355, 3.301029], [8.263527, 1.652687, 4.962283], [6.610857, 0.001355, 6.614953], [8.263527, 1.652687, 8.267623], [6.610857, 0.001355, 9.928877], [8.280112, 1.651033, 11.575675], [6.610857, 3.297832, 0.004553], [8.263527, 4.959085, 1.655885], [6.610857, 3.301255, 3.304453], [8.264565, 4.958048, 4.961245], [6.610857, 3.306745, 6.614953], [8.264565, 4.958048, 8.26866], [6.610857, 3.301255, 9.925453], [8.263527, 4.959085, 11.574021], [6.610857, 6.611755, 0.004553], [8.263527, 8.264425, 1.655885], [6.610857, 6.611755, 3.309943], [8.264565, 8.265463, 4.961245], [6.610857, 6.611755, 6.614953], [8.264565, 8.265463, 8.26866], [6.610857, 6.611755, 9.919963], [8.263527, 8.264425, 11.574021], [6.610857, 9.925679, 0.004553], [8.280112, 11.572478, 1.65423], [6.610857, 9.922255, 3.304453], [8.263527, 11.570823, 4.962283], [6.610857, 9.916766, 6.614953], [8.263527, 11.570823, 8.267623], [6.610857, 9.922255, 9.925453], [8.280112, 11.572478, 11.575675], [9.917447, 0.001355, 0.004553], [11.584053, 1.63856, 1.641757], [9.921925, 0.001355, 3.303885], [11.57158, 1.651033, 4.945698], [9.924781, 0.001355, 6.614953], [11.57158, 1.651033, 8.284208], [9.921925, 0.001355, 9.92602], [11.584053, 1.63856, 11.588148], [9.921925, 3.300688, 0.004553], [11.57158, 4.942501, 1.65423], [9.911858, 3.310755, 3.313952], [11.569925, 4.959085, 4.962283], [9.921357, 3.301255, 6.614953], [11.569925, 4.959085, 8.267623], [9.911858, 3.310755, 9.915953], [11.57158, 4.942501, 11.575675], [9.924781, 6.611755, 0.004553], [11.57158, 8.28101, 1.65423], [9.921357, 6.611755, 3.304453], [11.569925, 8.264425, 4.962283], [9.915867, 6.611755, 6.614953], [11.569925, 8.264425, 8.267623], [9.921357, 6.611755, 9.925453], [11.57158, 8.28101, 11.575675], [9.921925, 9.922823, 0.004553], [11.584053, 11.584951, 1.641757], [9.911858, 9.912756, 3.313952], [11.57158, 11.572478, 4.945698], [9.921357, 9.922255, 6.614953], [11.57158, 11.572478, 8.284208], [9.911858, 9.912756, 9.915953], [11.584053, 11.584951, 11.588148]]}, "relaxed_by_dft_angstrom": {"symbols": ["Si", "Ta", "Ta", "Ta", "Ta", "Ta", "Ta", "Ta", "Ta", "Ta", "Ta", "Ta", "Ta", "Ta", "Ta", "Ta", "Ta", "Ta", "Ta", "Ta", "Ta", "Ta", "Ta", "Ta", "Ta", "Ta", "Ta", "Ta", "Ta", "Ta", "Ta", "Ta", "Ta", "Ta", "Ta", "Ta", "Ta", "Ta", "Ta", "Ta", "Ta", "Ta", "Ta", "Ta", "Ta", "Ta", "Ta", "Ta", "Ta", "Ta", "Ta", "Ta", "Ta", "Ta", "Ta", "Ta", "Ta", "Ta", "Ta", "Ta", "Ta", "Ta", "Ta", "Ta", "Ta", "Ta", "Ta", "Ta", "Ta", "Ta", "Ta", "Ta", "Ta", "Ta", "Ta", "Ta", "Ta", "Ta", "Ta", "Ta", "Ta", "Ta", "Ta", "Ta", "Ta", "Ta", "Ta", "Ta", "Ta", "Ta", "Ta", "Ta", "Ta", "Ta", "Ta", "Ta", "Ta", "Ta", "Ta", "Ta", "Ta", "Ta", "Ta", "Ta", "Ta", "Ta", "Ta", "Ta", "Ta", "Ta", "Ta", "Ta", "Ta", "Ta", "Ta", "Ta", "Ta", "Ta", "Ta", "Ta", "Ta", "Ta", "Ta", "Ta", "Ta", "Ta", "Ta", "Ta"], "cell": [[13.2208, 0.0, 0.0], [0.0, 13.2208, 0.0], [0.0, 0.0, 13.2208]], "positions": [[0.000457, 0.001355, 0.004553], [1.642093, 1.642991, 1.646189], [0.000457, 0.001355, 3.303712], [1.649076, 1.649974, 4.948648], [0.000457, 0.001355, 6.614953], [1.649076, 1.649974, 8.281258], [0.000457, 0.001355, 9.926194], [1.642093, 1.642991, 11.583717], [0.000457, 3.300514, 0.004553], [1.649076, 4.94545, 1.653172], [0.000457, 3.300468, 3.303665], [1.651473, 4.957461, 4.960658], [0.000457, 3.299309, 6.614953], [1.651473, 4.957461, 8.269247], [0.000457, 3.300468, 9.926241], [1.649076, 4.94545, 11.576734], [0.000457, 6.611755, 0.004553], [1.649076, 8.278061, 1.653172], [0.000457, 6.611755, 3.302507], [1.651473, 8.26605, 4.960658], [0.000457, 6.611755, 6.614953], [1.651473, 8.26605, 8.269247], [0.000457, 6.611755, 9.927399], [1.649076, 8.278061, 11.576734], [0.000457, 9.922997, 0.004553], [1.642093, 11.580519, 1.646189], [0.000457, 9.923043, 3.303665], [1.649076, 11.573536, 4.948648], [0.000457, 9.924201, 6.614953], [1.649076, 11.573536, 8.281258], [0.000457, 9.923043, 9.926241], [1.642093, 11.580519, 11.583717], [3.299616, 0.001355, 0.004553], [4.944552, 1.649974, 1.653172], [3.299569, 0.001355, 3.303665], [4.956563, 1.652371, 4.960658], [3.298411, 0.001355, 6.614953], [4.956563, 1.652371, 8.269247], [3.299569, 0.001355, 9.926241], [4.944552, 1.649974, 11.576734], [3.299569, 3.300468, 0.004553], [4.956563, 4.957461, 1.655568], [3.306639, 3.307537, 3.310734], [4.957374, 4.958272, 4.96147], [3.296745, 3.297643, 6.614953], [4.957374, 4.958272, 8.268436], [3.306639, 3.307537, 9.919171], [4.956563, 4.957461, 11.574337], [3.298411, 6.611755, 0.004553], [4.956563, 8.26605, 1.655568], [3.296745, 6.611755, 3.30084], [4.957374, 8.265239, 4.96147], [3.310869, 6.611755, 6.614953], [4.957374, 8.265239, 8.268436], [3.296745, 6.611755, 9.929065], [4.956563, 8.26605, 11.574337], [3.299569, 9.923043, 0.004553], [4.944552, 11.573536, 1.653172], [3.306639, 9.915974, 3.310734], [4.956563, 11.57114, 4.960658], [3.296745, 9.925868, 6.614953], [4.956563, 11.57114, 8.269247], [3.306639, 9.915974, 9.919171], [4.944552, 11.573536, 11.576734], [6.610857, 0.001355, 0.004553], [8.277162, 1.649974, 1.653172], [6.610857, 0.001355, 3.302507], [8.265152, 1.652371, 4.960658], [6.610857, 0.001355, 6.614953], [8.265152, 1.652371, 8.269247], [6.610857, 0.001355, 9.927399], [8.277162, 1.649974, 11.576734], [6.610857, 3.299309, 0.004553], [8.265152, 4.957461, 1.655568], [6.610857, 3.297643, 3.30084], [8.26434, 4.958272, 4.96147], [6.610857, 3.311767, 6.614953], [8.26434, 4.958272, 8.268436], [6.610857, 3.297643, 9.929065], [8.265152, 4.957461, 11.574337], [6.610857, 6.611755, 0.004553], [8.265152, 8.26605, 1.655568], [6.610857, 6.611755, 3.314965], [8.26434, 8.265239, 4.96147], [6.610857, 6.611755, 6.614953], [8.26434, 8.265239, 8.268436], [6.610857, 6.611755, 9.914941], [8.265152, 8.26605, 11.574337], [6.610857, 9.924201, 0.004553], [8.277162, 11.573536, 1.653172], [6.610857, 9.925868, 3.30084], [8.265152, 11.57114, 4.960658], [6.610857, 9.911743, 6.614953], [8.265152, 11.57114, 8.269247], [6.610857, 9.925868, 9.929065], [8.277162, 11.573536, 11.576734], [9.922098, 0.001355, 0.004553], [11.579621, 1.642991, 1.646189], [9.922145, 0.001355, 3.303665], [11.572638, 1.649974, 4.948648], [9.923303, 0.001355, 6.614953], [11.572638, 1.649974, 8.281258], [9.922145, 0.001355, 9.926241], [11.579621, 1.642991, 11.583717], [9.922145, 3.300468, 0.004553], [11.572638, 4.94545, 1.653172], [9.915076, 3.307537, 3.310734], [11.570242, 4.957461, 4.960658], [9.92497, 3.297643, 6.614953], [11.570242, 4.957461, 8.269247], [9.915076, 3.307537, 9.919171], [11.572638, 4.94545, 11.576734], [9.923303, 6.611755, 0.004553], [11.572638, 8.278061, 1.653172], [9.92497, 6.611755, 3.30084], [11.570242, 8.26605, 4.960658], [9.910845, 6.611755, 6.614953], [11.570242, 8.26605, 8.269247], [9.92497, 6.611755, 9.929065], [11.572638, 8.278061, 11.576734], [9.922145, 9.923043, 0.004553], [11.579621, 11.580519, 1.646189], [9.915076, 9.915974, 3.310734], [11.572638, 11.573536, 4.948648], [9.92497, 9.925868, 6.614953], [11.572638, 11.573536, 8.281258], [9.915076, 9.915974, 9.919171], [11.579621, 11.580519, 11.583717]]}}, {"cell": "clean Σ11(332) tilt boundary", "k_mesh": [4, 6, 1], "energy_eV": -795537.3763485311, "stress_GPa": [[-1.1712, 0.0, -0.0], [0.0, -0.2354, -0.0], [-0.0, -0.0, 0.5971]], "total_site_moment_bohr_magnetons": 0.0, "start_made_by": "relaxation in the learned potential PET-OMat", "start_angstrom": {"symbols": ["Ta", "Ta", "Ta", "Ta", "Ta", "Ta", "Ta", "Ta", "Ta", "Ta", "Ta", "Ta", "Ta", "Ta", "Ta", "Ta", "Ta", "Ta", "Ta", "Ta", "Ta", "Ta", "Ta", "Ta", "Ta", "Ta", "Ta", "Ta", "Ta", "Ta", "Ta", "Ta", "Ta", "Ta", "Ta", "Ta", "Ta", "Ta", "Ta", "Ta", "Ta", "Ta", "Ta", "Ta", "Ta", "Ta", "Ta", "Ta", "Ta", "Ta", "Ta", "Ta", "Ta", "Ta", "Ta", "Ta", "Ta", "Ta", "Ta", "Ta", "Ta", "Ta", "Ta", "Ta", "Ta", "Ta", "Ta", "Ta", "Ta", "Ta", "Ta", "Ta", "Ta", "Ta", "Ta", "Ta", "Ta", "Ta", "Ta", "Ta"], "cell": [[9.348517, -0.0, 0.0], [0.0, 5.481054, 0.0], [0.0, 0.0, 28.438871]], "positions": [[5.85317, 3.288017, 21.998238], [8.190299, 1.697845, 22.157247], [5.85317, 0.303761, 23.309575], [8.190299, 4.204985, 23.75922], [5.85317, 2.772866, 24.645534], [8.190299, 1.244891, 25.220324], [5.85317, 5.255271, 26.006333], [8.190299, 3.755041, 26.669525], [5.85317, 2.259734, 27.398179], [8.190299, 0.774273, 28.089296], [1.178911, 4.753083, 0.368578], [3.51604, 3.267622, 1.059695], [1.178911, 1.772315, 1.788349], [3.51604, 0.272085, 2.45154], [1.178911, 4.282465, 3.23755], [3.51604, 2.75449, 3.81234], [1.178911, 1.322371, 4.698653], [3.51604, 5.223596, 5.148298], [1.178911, 3.829511, 6.300626], [3.51604, 2.239339, 6.459635], [5.85317, 0.54749, 20.679071], [3.51604, 4.438372, 20.520062], [5.85317, 3.044288, 19.367734], [3.51604, 1.464458, 18.918089], [5.85317, 0.032339, 18.031776], [3.51604, 3.985418, 17.456985], [5.85317, 2.514744, 16.670976], [3.51604, 1.014514, 16.007784], [5.85317, 5.000261, 15.27913], [3.51604, 3.5148, 14.588013], [5.85317, 2.012556, 13.86986], [3.51604, 0.527095, 13.178743], [5.85317, 4.512842, 12.450089], [3.51604, 3.012612, 11.786898], [5.85317, 1.541938, 11.000888], [3.51604, 5.495017, 10.426098], [5.85317, 4.062898, 9.539785], [3.51604, 2.483068, 9.09014], [5.85317, 1.088984, 7.937812], [3.51604, 4.979866, 7.778803], [1.178911, 3.288017, 21.998238], [3.51604, 1.697845, 22.157247], [1.178911, 0.303761, 23.309575], [3.51604, 4.204985, 23.75922], [1.178911, 2.772866, 24.645534], [3.51604, 1.244891, 25.220324], [1.178911, 5.255271, 26.006333], [3.51604, 3.755041, 26.669525], [1.178911, 2.259734, 27.398179], [3.51604, 0.774273, 28.089296], [5.85317, 4.753083, 0.368578], [8.190299, 3.267622, 1.059695], [5.85317, 1.772315, 1.788349], [8.190299, 0.272085, 2.45154], [5.85317, 4.282465, 3.23755], [8.190299, 2.75449, 3.81234], [5.85317, 1.322371, 4.698653], [8.190299, 5.223596, 5.148298], [5.85317, 3.829511, 6.300626], [8.190299, 2.239339, 6.459635], [1.178911, 0.54749, 20.679071], [8.190299, 4.438372, 20.520062], [1.178911, 3.044288, 19.367734], [8.190299, 1.464458, 18.918089], [1.178911, 0.032339, 18.031776], [8.190299, 3.985418, 17.456985], [1.178911, 2.514744, 16.670976], [8.190299, 1.014514, 16.007784], [1.178911, 5.000261, 15.27913], [8.190299, 3.5148, 14.588013], [1.178911, 2.012556, 13.86986], [8.190299, 0.527095, 13.178743], [1.178911, 4.512842, 12.450089], [8.190299, 3.012612, 11.786898], [1.178911, 1.541938, 11.000888], [8.190299, 5.495017, 10.426098], [1.178911, 4.062898, 9.539785], [8.190299, 2.483068, 9.09014], [1.178911, 1.088984, 7.937812], [8.190299, 4.979866, 7.778803]]}, "relaxed_by_dft_angstrom": {"symbols": ["Ta", "Ta", "Ta", "Ta", "Ta", "Ta", "Ta", "Ta", "Ta", "Ta", "Ta", "Ta", "Ta", "Ta", "Ta", "Ta", "Ta", "Ta", "Ta", "Ta", "Ta", "Ta", "Ta", "Ta", "Ta", "Ta", "Ta", "Ta", "Ta", "Ta", "Ta", "Ta", "Ta", "Ta", "Ta", "Ta", "Ta", "Ta", "Ta", "Ta", "Ta", "Ta", "Ta", "Ta", "Ta", "Ta", "Ta", "Ta", "Ta", "Ta", "Ta", "Ta", "Ta", "Ta", "Ta", "Ta", "Ta", "Ta", "Ta", "Ta", "Ta", "Ta", "Ta", "Ta", "Ta", "Ta", "Ta", "Ta", "Ta", "Ta", "Ta", "Ta", "Ta", "Ta", "Ta", "Ta", "Ta", "Ta", "Ta", "Ta"], "cell": [[9.348517, 0.0, 0.0], [0.0, 5.481054, 0.0], [0.0, 0.0, 28.438871]], "positions": [[5.85317, 3.276907, 22.007312], [8.190299, 1.690925, 22.125969], [5.85317, 0.286751, 23.280063], [8.190299, 4.209502, 23.778379], [5.85317, 2.76092, 24.634595], [8.190299, 1.24872, 25.24678], [5.85317, 5.25203, 25.992654], [8.190299, 3.761861, 26.69059], [5.85317, 2.259478, 27.392755], [8.190299, 0.776285, 28.102519], [1.178911, 4.751072, 0.355355], [3.51604, 3.267878, 1.065118], [1.178911, 1.765496, 1.767283], [3.51604, 0.275326, 2.46522], [1.178911, 4.278636, 3.211094], [3.51604, 2.766436, 3.823278], [1.178911, 1.317854, 4.679494], [3.51604, 5.240605, 5.17781], [1.178911, 3.836431, 6.331905], [3.51604, 2.250449, 6.450561], [5.85317, 0.53638, 20.669997], [3.51604, 4.431452, 20.55134], [5.85317, 3.027278, 19.397246], [3.51604, 1.468975, 18.89893], [5.85317, 0.020393, 18.042714], [3.51604, 3.989247, 17.430529], [5.85317, 2.511503, 16.684655], [3.51604, 1.021334, 15.986719], [5.85317, 5.000005, 15.284554], [3.51604, 3.516812, 14.57479], [5.85317, 2.010545, 13.883083], [3.51604, 0.527351, 13.17332], [5.85317, 4.506023, 12.471155], [3.51604, 3.015853, 11.773218], [5.85317, 1.538109, 11.027344], [3.51604, 5.506963, 10.41516], [5.85317, 4.058381, 9.558944], [3.51604, 2.500078, 9.060628], [5.85317, 1.095904, 7.906533], [3.51604, 4.990976, 7.787877], [1.178911, 3.276907, 22.007312], [3.51604, 1.690925, 22.125969], [1.178911, 0.286751, 23.280063], [3.51604, 4.209502, 23.778379], [1.178911, 2.76092, 24.634595], [3.51604, 1.24872, 25.24678], [1.178911, 5.25203, 25.992654], [3.51604, 3.761861, 26.69059], [1.178911, 2.259478, 27.392755], [3.51604, 0.776285, 28.102519], [5.85317, 4.751072, 0.355355], [8.190299, 3.267878, 1.065118], [5.85317, 1.765496, 1.767283], [8.190299, 0.275326, 2.46522], [5.85317, 4.278636, 3.211094], [8.190299, 2.766436, 3.823278], [5.85317, 1.317854, 4.679494], [8.190299, 5.240605, 5.17781], [5.85317, 3.836431, 6.331905], [8.190299, 2.250449, 6.450561], [1.178911, 0.53638, 20.669997], [8.190299, 4.431452, 20.55134], [1.178911, 3.027278, 19.397246], [8.190299, 1.468975, 18.89893], [1.178911, 0.020393, 18.042714], [8.190299, 3.989247, 17.430529], [1.178911, 2.511503, 16.684655], [8.190299, 1.021334, 15.986719], [1.178911, 5.000005, 15.284554], [8.190299, 3.516812, 14.57479], [1.178911, 2.010545, 13.883083], [8.190299, 0.527351, 13.17332], [1.178911, 4.506023, 12.471155], [8.190299, 3.015853, 11.773218], [1.178911, 1.538109, 11.027344], [8.190299, 5.506963, 10.41516], [1.178911, 4.058381, 9.558944], [8.190299, 2.500078, 9.060628], [1.178911, 1.095904, 7.906533], [8.190299, 4.990976, 7.787877]]}}, {"cell": "Σ11(332) tilt boundary with one Si", "site": "in place of one Ta, with the grains slid, 12 neighbours at 2.58–3.29 Å and the next at 4.37", "energy_from_the_grain_eV": -1.4, "k_mesh": [4, 6, 1], "energy_eV": -786234.1014158265, "stress_GPa": [[-0.1046, -0.0, -0.0], [-0.0, 0.5385, 0.2846], [-0.0, 0.2846, 1.7115]], "total_site_moment_bohr_magnetons": 0.0, "start_made_by": "relaxation in the learned potential PET-OMat", "start_angstrom": {"symbols": ["Ta", "Ta", "Ta", "Ta", "Ta", "Ta", "Ta", "Ta", "Ta", "Ta", "Ta", "Ta", "Ta", "Ta", "Ta", "Ta", "Ta", "Ta", "Ta", "Ta", "Ta", "Ta", "Ta", "Ta", "Ta", "Ta", "Ta", "Ta", "Ta", "Ta", "Ta", "Ta", "Ta", "Ta", "Ta", "Ta", "Ta", "Ta", "Ta", "Ta", "Ta", "Ta", "Ta", "Ta", "Ta", "Ta", "Ta", "Ta", "Ta", "Ta", "Ta", "Ta", "Ta", "Ta", "Ta", "Ta", "Ta", "Si", "Ta", "Ta", "Ta", "Ta", "Ta", "Ta", "Ta", "Ta", "Ta", "Ta", "Ta", "Ta", "Ta", "Ta", "Ta", "Ta", "Ta", "Ta", "Ta", "Ta", "Ta", "Ta"], "cell": [[9.348517, 0.0, 0.0], [0.0, 5.481054, 0.0], [0.0, 0.0, 28.438871]], "positions": [[5.857177, 2.829616, 21.840248], [8.193999, 1.297902, 22.357842], [5.857, -0.17376, 23.160963], [8.193999, 3.828127, 23.864042], [5.857786, 2.320801, 24.5696], [8.193999, 0.852714, 25.302901], [5.857218, 4.825648, 25.979356], [8.193999, 3.358681, 26.712102], [5.860695, 1.85145, 27.407596], [8.193999, 0.361917, 28.097715], [1.167277, 4.364903, 0.405722], [3.51974, 2.840641, 1.024635], [1.165965, 1.384244, 1.853624], [3.51974, -0.170968, 2.374607], [1.149901, 3.910426, 3.397447], [3.51974, 2.341801, 3.681418], [1.104891, 1.024393, 4.985218], [3.51974, 5.027985, 5.005981], [1.148812, 3.985856, 6.638686], [3.51974, 2.41535, 6.260561], [5.856951, 0.359104, 20.488106], [3.51974, 4.255598, 20.939879], [5.856793, 3.310672, 19.21487], [3.51974, 1.738028, 19.250184], [5.856813, 0.495281, 17.872619], [3.51974, 4.396362, 17.588643], [5.856839, 2.979749, 16.558419], [3.51974, 1.416544, 16.031923], [5.856248, 5.447441, 15.201605], [3.51974, 3.927411, 14.57793], [5.856766, 2.443924, 13.838805], [3.51974, 0.948255, 13.141943], [5.855732, 4.920766, 12.443256], [3.51974, 3.441375, 11.711035], [5.858279, 1.93539, 11.03297], [3.51974, 5.937679, 10.307804], [5.868862, 4.438558, 9.590125], [3.51974, 2.941706, 8.90577], [5.872592, 1.465982, 8.08229], [3.51974, 5.402894, 7.600441], [1.182303, 2.829616, 21.840248], [3.51974, 1.297056, 22.356441], [1.18248, -0.17376, 23.160963], [3.51974, 3.826231, 23.865186], [1.181695, 2.320801, 24.5696], [3.51974, 0.850848, 25.298231], [1.182263, 4.825648, 25.979356], [3.51974, 3.349172, 26.708616], [1.178786, 1.85145, 27.407596], [3.51974, 0.355657, 28.100561], [5.872204, 4.364903, 0.405722], [8.193999, 2.854114, 1.049185], [5.873515, 1.384244, 1.853624], [8.193999, -0.156274, 2.440742], [5.889579, 3.910426, 3.397447], [8.193999, 2.353205, 3.699576], [5.93459, 1.024393, 4.985218], [8.193999, 4.873401, 5.025157], [5.890669, 3.985856, 6.638686], [8.193999, 2.407326, 6.268872], [1.18253, 0.359104, 20.488106], [8.193999, 4.256304, 20.939967], [1.182688, 3.310672, 19.21487], [8.193999, 1.738429, 19.250337], [1.182667, 0.495281, 17.872619], [8.193999, 4.396547, 17.589313], [1.182642, 2.979749, 16.558419], [8.193999, 1.416569, 16.0313], [1.183232, 5.447441, 15.201605], [8.193999, 3.928582, 14.581172], [1.182714, 2.443924, 13.838805], [8.193999, 0.949179, 13.140976], [1.183749, 4.920766, 12.443256], [8.193999, 3.448516, 11.714398], [1.181202, 1.93539, 11.03297], [8.193999, 5.941011, 10.323843], [1.170619, 4.438558, 9.590125], [8.193999, 2.947932, 8.900488], [1.166888, 1.465982, 8.08229], [8.193999, 5.403676, 7.561927]]}, "relaxed_by_dft_angstrom": {"symbols": ["Ta", "Ta", "Ta", "Ta", "Ta", "Ta", "Ta", "Ta", "Ta", "Ta", "Ta", "Ta", "Ta", "Ta", "Ta", "Ta", "Ta", "Ta", "Ta", "Ta", "Ta", "Ta", "Ta", "Ta", "Ta", "Ta", "Ta", "Ta", "Ta", "Ta", "Ta", "Ta", "Ta", "Ta", "Ta", "Ta", "Ta", "Ta", "Ta", "Ta", "Ta", "Ta", "Ta", "Ta", "Ta", "Ta", "Ta", "Ta", "Ta", "Ta", "Ta", "Ta", "Ta", "Ta", "Ta", "Ta", "Ta", "Si", "Ta", "Ta", "Ta", "Ta", "Ta", "Ta", "Ta", "Ta", "Ta", "Ta", "Ta", "Ta", "Ta", "Ta", "Ta", "Ta", "Ta", "Ta", "Ta", "Ta", "Ta", "Ta"], "cell": [[9.348517, 0.0, 0.0], [0.0, 5.481054, 0.0], [0.0, 0.0, 28.438871]], "positions": [[5.856966, 2.817286, 21.814748], [8.193999, 1.299858, 22.419001], [5.856229, -0.165641, 23.178565], [8.193999, 3.828276, 23.863362], [5.858064, 2.33115, 24.577634], [8.193999, 0.856485, 25.287849], [5.860601, 4.830088, 25.990721], [8.193999, 3.351856, 26.707058], [5.860194, 1.844384, 27.403796], [8.193999, 0.367529, 28.099108], [1.175012, 4.361999, 0.412509], [3.51974, 2.840061, 1.037855], [1.162213, 1.390118, 1.861534], [3.51974, -0.152995, 2.374135], [1.138164, 3.930796, 3.421051], [3.51974, 2.386137, 3.675963], [1.075417, 1.028122, 5.002182], [3.51974, 5.096086, 4.971206], [1.140069, 3.981497, 6.597271], [3.51974, 2.442256, 6.264406], [5.856447, 0.336281, 20.471484], [3.51974, 4.250804, 20.930651], [5.856063, 3.300679, 19.182022], [3.51974, 1.711183, 19.260762], [5.857247, 0.500251, 17.852258], [3.51974, 4.393242, 17.652781], [5.856449, 2.971583, 16.564962], [3.51974, 1.417807, 16.030723], [5.855121, 5.443792, 15.202643], [3.51974, 3.934344, 14.563127], [5.856609, 2.446015, 13.834239], [3.51974, 0.953666, 13.122364], [5.857471, 4.929186, 12.419648], [3.51974, 3.439827, 11.70981], [5.85763, 1.932938, 11.014416], [3.51974, 5.924353, 10.304816], [5.862049, 4.43884, 9.574951], [3.51974, 2.921276, 8.922462], [5.8754, 1.457969, 8.126671], [3.51974, 5.401313, 7.574722], [1.182514, 2.817286, 21.814748], [3.51974, 1.301955, 22.419689], [1.183251, -0.165641, 23.178565], [3.51974, 3.827538, 23.873099], [1.181417, 2.33115, 24.577634], [3.51974, 0.848603, 25.291914], [1.17888, 4.830088, 25.990721], [3.51974, 3.34422, 26.700657], [1.179286, 1.844384, 27.403796], [3.51974, 0.355153, 28.100871], [5.864468, 4.361999, 0.412509], [8.193999, 2.871474, 1.059709], [5.877268, 1.390118, 1.861534], [8.193999, -0.14878, 2.457469], [5.901317, 3.930796, 3.421051], [8.193999, 2.352294, 3.688804], [5.964063, 1.028122, 5.002182], [8.193999, 4.844398, 4.995301], [5.899412, 3.981497, 6.597271], [8.193999, 2.395273, 6.284781], [1.183033, 0.336281, 20.471484], [8.193999, 4.250415, 20.92728], [1.183418, 3.300679, 19.182022], [8.193999, 1.711573, 19.255275], [1.182234, 0.500251, 17.852258], [8.193999, 4.390951, 17.648658], [1.183032, 2.971583, 16.564962], [8.193999, 1.414093, 16.027544], [1.184359, 5.443792, 15.202643], [8.193999, 3.933156, 14.573564], [1.182871, 2.446015, 13.834239], [8.193999, 0.958544, 13.129939], [1.182009, 4.929186, 12.419648], [8.193999, 3.445461, 11.714963], [1.18185, 1.932938, 11.014416], [8.193999, 5.932247, 10.323808], [1.177432, 4.43884, 9.574951], [8.193999, 2.941182, 8.924297], [1.164081, 1.457969, 8.126671], [8.193999, 5.390594, 7.530298]]}}, {"cell": "clean Σ5(310) tilt boundary", "k_mesh": [3, 3, 2], "energy_eV": -1073966.1591123475, "stress_GPa": [[4.445, -0.6152, -0.0], [-0.6152, 2.4712, -0.0], [-0.0, -0.0, -0.3537]], "total_site_moment_bohr_magnetons": 0.0, "start_made_by": "relaxation in the learned potential PET-OMat", "start_angstrom": {"symbols": ["Ta", "Ta", "Ta", "Ta", "Ta", "Ta", "Ta", "Ta", "Ta", "Ta", "Ta", "Ta", "Ta", "Ta", "Ta", "Ta", "Ta", "Ta", "Ta", "Ta", "Ta", "Ta", "Ta", "Ta", "Ta", "Ta", "Ta", "Ta", "Ta", "Ta", "Ta", "Ta", "Ta", "Ta", "Ta", "Ta", "Ta", "Ta", "Ta", "Ta", "Ta", "Ta", "Ta", "Ta", "Ta", "Ta", "Ta", "Ta", "Ta", "Ta", "Ta", "Ta", "Ta", "Ta", "Ta", "Ta", "Ta", "Ta", "Ta", "Ta", "Ta", "Ta", "Ta", "Ta", "Ta", "Ta", "Ta", "Ta", "Ta", "Ta", "Ta", "Ta", "Ta", "Ta", "Ta", "Ta", "Ta", "Ta", "Ta", "Ta", "Ta", "Ta", "Ta", "Ta", "Ta", "Ta", "Ta", "Ta", "Ta", "Ta", "Ta", "Ta", "Ta", "Ta", "Ta", "Ta", "Ta", "Ta", "Ta", "Ta", "Ta", "Ta", "Ta", "Ta", "Ta", "Ta", "Ta", "Ta"], "cell": [[9.9156, 0.0, 0.0], [0.0, 10.45196, 0.0], [0.0, 0.0, 19.384134]], "positions": [[1.905677, 3.169323, 15.113275], [3.270764, 1.072866, 16.340495], [3.306898, 4.195458, 17.277204], [1.675744, 2.128927, 18.342843], [9.922451, 0.007897, 19.390489], [3.295758, 3.112848, 1.054], [1.664604, 1.046316, 2.11964], [1.700738, 4.168909, 3.056348], [3.065825, 2.072451, 4.283569], [1.079377, 0.556333, 13.975636], [4.097064, 3.685856, 12.748415], [2.480598, 1.582468, 11.811707], [2.502044, 4.741917, 10.746067], [0.833151, 2.620887, 9.698422], [2.469458, 0.499858, 8.650776], [2.490904, 3.659306, 7.585136], [0.874438, 1.555919, 6.648428], [3.892125, 4.685441, 5.421208], [3.558277, 8.395303, 15.113275], [4.923364, 6.298846, 16.340495], [4.959498, 9.421438, 17.277204], [3.328344, 7.354907, 18.342843], [1.659451, 5.233877, 19.390489], [4.948358, 8.338828, 1.054], [3.317204, 6.272296, 2.11964], [3.353338, 9.394889, 3.056348], [4.718425, 7.298431, 4.283569], [2.731977, 5.782313, 13.975636], [5.749664, 8.911836, 12.748415], [4.133198, 6.808448, 11.811707], [4.154644, 9.967897, 10.746067], [2.485751, 7.846867, 9.698422], [4.122058, 5.725838, 8.650776], [4.143504, 8.885286, 7.585136], [2.527038, 6.781899, 6.648428], [5.544725, 9.911421, 5.421208], [5.210877, 3.169323, 15.113275], [6.575964, 1.072866, 16.340495], [6.612098, 4.195458, 17.277204], [4.980944, 2.128927, 18.342843], [3.312051, 0.007897, 19.390489], [6.600958, 3.112848, 1.054], [4.969804, 1.046316, 2.11964], [5.005938, 4.168909, 3.056348], [6.371025, 2.072451, 4.283569], [4.384577, 0.556333, 13.975636], [7.402264, 3.685856, 12.748415], [5.785798, 1.582468, 11.811707], [5.807244, 4.741917, 10.746067], [4.138351, 2.620887, 9.698422], [5.774658, 0.499858, 8.650776], [5.796104, 3.659306, 7.585136], [4.179638, 1.555919, 6.648428], [7.197325, 4.685441, 5.421208], [6.863477, 8.395303, 15.113275], [8.228564, 6.298846, 16.340495], [8.264698, 9.421438, 17.277204], [6.633544, 7.354907, 18.342843], [4.964651, 5.233877, 19.390489], [8.253558, 8.338828, 1.054], [6.622404, 6.272296, 2.11964], [6.658538, 9.394889, 3.056348], [8.023625, 7.298431, 4.283569], [6.037177, 5.782313, 13.975636], [9.054864, 8.911836, 12.748415], [7.438398, 6.808448, 11.811707], [7.459844, 9.967897, 10.746067], [5.790951, 7.846867, 9.698422], [7.427258, 5.725838, 8.650776], [7.448704, 8.885286, 7.585136], [5.832238, 6.781899, 6.648428], [8.849925, 9.911421, 5.421208], [8.516077, 3.169323, 15.113275], [9.881164, 1.072866, 16.340495], [9.917298, 4.195458, 17.277204], [8.286144, 2.128927, 18.342843], [6.617251, 0.007897, 19.390489], [9.906158, 3.112848, 1.054], [8.275004, 1.046316, 2.11964], [8.311138, 4.168909, 3.056348], [9.676225, 2.072451, 4.283569], [7.689777, 0.556333, 13.975636], [0.791864, 3.685856, 12.748415], [9.090998, 1.582468, 11.811707], [9.112444, 4.741917, 10.746067], [7.443551, 2.620887, 9.698422], [9.079858, 0.499858, 8.650776], [9.101304, 3.659306, 7.585136], [7.484838, 1.555919, 6.648428], [0.586925, 4.685441, 5.421208], [0.253077, 8.395303, 15.113275], [1.618164, 6.298846, 16.340495], [1.654298, 9.421438, 17.277204], [0.023144, 7.354907, 18.342843], [8.269851, 5.233877, 19.390489], [1.643158, 8.338828, 1.054], [9.927604, 6.272296, 2.11964], [0.048138, 9.394889, 3.056348], [1.413225, 7.298431, 4.283569], [9.342377, 5.782313, 13.975636], [2.444464, 8.911836, 12.748415], [0.827998, 6.808448, 11.811707], [0.849444, 9.967897, 10.746067], [9.096151, 7.846867, 9.698422], [0.816858, 5.725838, 8.650776], [0.838304, 8.885286, 7.585136], [9.137438, 6.781899, 6.648428], [2.239525, 9.911421, 5.421208]]}, "relaxed_by_dft_angstrom": {"symbols": ["Ta", "Ta", "Ta", "Ta", "Ta", "Ta", "Ta", "Ta", "Ta", "Ta", "Ta", "Ta", "Ta", "Ta", "Ta", "Ta", "Ta", "Ta", "Ta", "Ta", "Ta", "Ta", "Ta", "Ta", "Ta", "Ta", "Ta", "Ta", "Ta", "Ta", "Ta", "Ta", "Ta", "Ta", "Ta", "Ta", "Ta", "Ta", "Ta", "Ta", "Ta", "Ta", "Ta", "Ta", "Ta", "Ta", "Ta", "Ta", "Ta", "Ta", "Ta", "Ta", "Ta", "Ta", "Ta", "Ta", "Ta", "Ta", "Ta", "Ta", "Ta", "Ta", "Ta", "Ta", "Ta", "Ta", "Ta", "Ta", "Ta", "Ta", "Ta", "Ta", "Ta", "Ta", "Ta", "Ta", "Ta", "Ta", "Ta", "Ta", "Ta", "Ta", "Ta", "Ta", "Ta", "Ta", "Ta", "Ta", "Ta", "Ta", "Ta", "Ta", "Ta", "Ta", "Ta", "Ta", "Ta", "Ta", "Ta", "Ta", "Ta", "Ta", "Ta", "Ta", "Ta", "Ta", "Ta", "Ta"], "cell": [[9.9156, 0.0, 0.0], [0.0, 10.45196, 0.0], [0.0, 0.0, 19.384134]], "positions": [[1.894236, 3.07881, 15.076923], [3.283706, 1.064273, 16.367725], [3.313852, 4.16955, 17.258926], [1.668382, 2.124021, 18.364263], [9.922451, 0.007897, 19.390489], [3.30312, 3.117753, 1.03258], [1.65765, 1.072225, 2.137918], [1.687796, 4.177501, 3.029118], [3.077266, 2.162964, 4.31992], [1.067936, 0.46582, 14.011987], [4.110006, 3.677263, 12.721185], [2.487552, 1.55656, 11.829985], [2.494682, 4.737011, 10.724647], [0.833151, 2.620887, 9.698422], [2.47682, 0.504763, 8.672196], [2.48395, 3.685215, 7.566859], [0.861496, 1.564511, 6.675658], [3.903566, 4.775954, 5.384856], [3.546836, 8.30479, 15.076923], [4.936306, 6.290253, 16.367725], [4.966452, 9.39553, 17.258926], [3.320982, 7.350001, 18.364263], [1.659451, 5.233877, 19.390489], [4.95572, 8.343733, 1.03258], [3.31025, 6.298205, 2.137918], [3.340396, 9.403481, 3.029118], [4.729866, 7.388944, 4.31992], [2.720536, 5.6918, 14.011987], [5.762606, 8.903243, 12.721185], [4.140152, 6.78254, 11.829985], [4.147282, 9.962991, 10.724647], [2.485751, 7.846867, 9.698422], [4.12942, 5.730743, 8.672196], [4.13655, 8.911195, 7.566859], [2.514096, 6.790491, 6.675658], [5.556166, 10.001934, 5.384856], [5.199436, 3.07881, 15.076923], [6.588906, 1.064273, 16.367725], [6.619052, 4.16955, 17.258926], [4.973582, 2.124021, 18.364263], [3.312051, 0.007897, 19.390489], [6.60832, 3.117753, 1.03258], [4.96285, 1.072225, 2.137918], [4.992996, 4.177501, 3.029118], [6.382466, 2.162964, 4.31992], [4.373136, 0.46582, 14.011987], [7.415206, 3.677263, 12.721185], [5.792752, 1.55656, 11.829985], [5.799882, 4.737011, 10.724647], [4.138351, 2.620887, 9.698422], [5.78202, 0.504763, 8.672196], [5.78915, 3.685215, 7.566859], [4.166696, 1.564511, 6.675658], [7.208766, 4.775954, 5.384856], [6.852036, 8.30479, 15.076923], [8.241506, 6.290253, 16.367725], [8.271652, 9.39553, 17.258926], [6.626182, 7.350001, 18.364263], [4.964651, 5.233877, 19.390489], [8.26092, 8.343733, 1.03258], [6.61545, 6.298205, 2.137918], [6.645596, 9.403481, 3.029118], [8.035066, 7.388944, 4.31992], [6.025736, 5.6918, 14.011987], [9.067806, 8.903243, 12.721185], [7.445352, 6.78254, 11.829985], [7.452482, 9.962991, 10.724647], [5.790951, 7.846867, 9.698422], [7.43462, 5.730743, 8.672196], [7.44175, 8.911195, 7.566859], [5.819296, 6.790491, 6.675658], [8.861366, 10.001934, 5.384856], [8.504636, 3.07881, 15.076923], [9.894106, 1.064273, 16.367725], [9.924252, 4.16955, 17.258926], [8.278782, 2.124021, 18.364263], [6.617251, 0.007897, 19.390489], [9.91352, 3.117753, 1.03258], [8.26805, 1.072225, 2.137918], [8.298196, 4.177501, 3.029118], [9.687666, 2.162964, 4.31992], [7.678336, 0.46582, 14.011987], [0.804806, 3.677263, 12.721185], [9.097952, 1.55656, 11.829985], [9.105082, 4.737011, 10.724647], [7.443551, 2.620887, 9.698422], [9.08722, 0.504763, 8.672196], [9.09435, 3.685215, 7.566859], [7.471896, 1.564511, 6.675658], [0.598366, 4.775954, 5.384856], [0.241636, 8.30479, 15.076923], [1.631106, 6.290253, 16.367725], [1.661252, 9.39553, 17.258926], [0.015782, 7.350001, 18.364263], [8.269851, 5.233877, 19.390489], [1.65052, 8.343733, 1.03258], [9.92065, 6.298205, 2.137918], [0.035196, 9.403481, 3.029118], [1.424666, 7.388944, 4.31992], [9.330936, 5.6918, 14.011987], [2.457406, 8.903243, 12.721185], [0.834952, 6.78254, 11.829985], [0.842082, 9.962991, 10.724647], [9.096151, 7.846867, 9.698422], [0.82422, 5.730743, 8.672196], [0.83135, 8.911195, 7.566859], [9.124496, 6.790491, 6.675658], [2.250966, 10.001934, 5.384856]]}}, {"cell": "Σ5(310) tilt boundary with one Si", "site": "in place of one Ta, 0.6 Å from site 2, 10 neighbours at 2.52–2.96 Å and the next at 3.91", "energy_from_the_grain_eV": -1.394, "k_mesh": [3, 3, 2], "energy_eV": -1064662.8509543713, "stress_GPa": [[3.6883, -0.3956, 0.486], [-0.3956, 2.4286, 0.3263], [0.486, 0.3263, 1.0093]], "total_site_moment_bohr_magnetons": 0.0, "start_made_by": "relaxation in the learned potential PET-OMat", "start_angstrom": {"symbols": ["Ta", "Ta", "Ta", "Ta", "Ta", "Ta", "Ta", "Ta", "Ta", "Ta", "Ta", "Ta", "Ta", "Ta", "Ta", "Ta", "Si", "Ta", "Ta", "Ta", "Ta", "Ta", "Ta", "Ta", "Ta", "Ta", "Ta", "Ta", "Ta", "Ta", "Ta", "Ta", "Ta", "Ta", "Ta", "Ta", "Ta", "Ta", "Ta", "Ta", "Ta", "Ta", "Ta", "Ta", "Ta", "Ta", "Ta", "Ta", "Ta", "Ta", "Ta", "Ta", "Ta", "Ta", "Ta", "Ta", "Ta", "Ta", "Ta", "Ta", "Ta", "Ta", "Ta", "Ta", "Ta", "Ta", "Ta", "Ta", "Ta", "Ta", "Ta", "Ta", "Ta", "Ta", "Ta", "Ta", "Ta", "Ta", "Ta", "Ta", "Ta", "Ta", "Ta", "Ta", "Ta", "Ta", "Ta", "Ta", "Ta", "Ta", "Ta", "Ta", "Ta", "Ta", "Ta", "Ta", "Ta", "Ta", "Ta", "Ta", "Ta", "Ta", "Ta", "Ta", "Ta", "Ta", "Ta", "Ta"], "cell": [[9.9156, 0.0, 0.0], [0.0, 10.45196, 0.0], [0.0, 0.0, 19.384134]], "positions": [[1.898964, 3.082768, 15.072126], [3.316104, 1.075597, 16.385914], [3.35522, 4.177506, 17.277975], [1.725085, 2.146226, 18.394124], [9.988515, 0.040389, 19.418927], [3.382323, 3.14589, 1.062602], [1.758187, 1.122358, 2.199279], [1.81143, 4.205287, 3.166203], [3.462301, 2.166825, 4.179944], [1.045613, 0.461637, 14.009605], [4.037912, 3.637515, 12.698993], [2.408835, 1.516328, 11.77418], [2.408262, 4.667161, 10.659318], [0.73779, 2.563948, 9.632769], [2.403679, 0.485837, 8.628595], [2.222105, 3.469916, 7.245022], [0.416161, 1.3535, 6.970206], [4.050022, 4.729591, 5.406238], [3.532059, 8.313043, 15.092681], [4.971599, 6.298682, 16.379625], [5.006244, 9.399139, 17.267609], [3.373746, 7.368041, 18.39], [1.726816, 5.266205, 19.427041], [5.002775, 8.36065, 1.059285], [3.349341, 6.341576, 2.188769], [3.419612, 9.434427, 3.154676], [4.931613, 7.353917, 4.254057], [2.698737, 5.686237, 14.004971], [5.679368, 8.850771, 12.75828], [4.067128, 6.73048, 11.783003], [4.067687, 9.909275, 10.728608], [2.408576, 7.818805, 9.647136], [4.012943, 5.657602, 8.609522], [4.022113, 8.920726, 7.489541], [2.474293, 6.726373, 6.620513], [5.614631, 10.02964, 5.35657], [5.186856, 3.079787, 15.070073], [6.619061, 1.076039, 16.375511], [6.667563, 4.170896, 17.252329], [5.032393, 2.138731, 18.364589], [3.371719, 0.027032, 19.399764], [6.713714, 3.132463, 1.030061], [5.087705, 1.058929, 2.106649], [5.112747, 4.218817, 3.013078], [6.560948, 2.176287, 4.294443], [4.302244, 0.477511, 13.998301], [7.359399, 3.642458, 12.728538], [5.710885, 1.524673, 11.833117], [5.714076, 4.686517, 10.708659], [4.022623, 2.584358, 9.629241], [5.699269, 0.454145, 8.717178], [5.767371, 3.662218, 7.573378], [4.249477, 1.55653, 6.663592], [7.211546, 4.829048, 5.378107], [6.868316, 8.280261, 15.090798], [8.287974, 6.292438, 16.380831], [8.313667, 9.403184, 17.268575], [6.678535, 7.362355, 18.366227], [5.028952, 5.251523, 19.392687], [8.332725, 8.362796, 1.03088], [6.711826, 6.311172, 2.110398], [6.735044, 9.420913, 3.02036], [8.15435, 7.41023, 4.283369], [5.990728, 5.671267, 14.007117], [9.01962, 8.843338, 12.757455], [7.385487, 6.732191, 11.832531], [7.337527, 9.890889, 10.80524], [5.681944, 7.80253, 9.692452], [7.343227, 5.703064, 8.69701], [7.339248, 8.907737, 7.609004], [5.752239, 6.796531, 6.71035], [8.840275, 10.054658, 5.375495], [8.534682, 3.054322, 15.067373], [9.934641, 1.072302, 16.392183], [9.972806, 4.178813, 17.268824], [8.340864, 2.144068, 18.378517], [6.685118, 0.019963, 19.389516], [10.02929, 3.157851, 1.084044], [8.376487, 1.136508, 2.186896], [8.405176, 4.164873, 3.060778], [10.002839, 2.277396, 4.499231], [7.657173, 0.43816, 14.025164], [0.760492, 3.64181, 12.700304], [9.030648, 1.516215, 11.833121], [9.038722, 4.681678, 10.694207], [7.350457, 2.595635, 9.725962], [8.919881, 0.407721, 8.834204], [9.05833, 3.690188, 7.490299], [7.468614, 1.534965, 6.749253], [0.381744, 5.150984, 5.245179], [0.261894, 8.295497, 15.093438], [1.676001, 6.298669, 16.390587], [1.70183, 9.405482, 17.28589], [0.072471, 7.367521, 18.392091], [8.349207, 5.245529, 19.39343], [1.73967, 8.393383, 1.081203], [10.018089, 6.323074, 2.192325], [0.082724, 9.522795, 3.032031], [1.377763, 7.704985, 4.398267], [9.337672, 5.660845, 14.0195], [2.401059, 8.853944, 12.725842], [0.781146, 6.727066, 11.795283], [0.774647, 9.898526, 10.744136], [9.0212, 7.807237, 9.713577], [0.779462, 5.664088, 8.605061], [0.778589, 8.948261, 7.547309], [9.01824, 6.880556, 6.765305], [2.080234, 10.482826, 5.444033]]}, "relaxed_by_dft_angstrom": {"symbols": ["Ta", "Ta", "Ta", "Ta", "Ta", "Ta", "Ta", "Ta", "Ta", "Ta", "Ta", "Ta", "Ta", "Ta", "Ta", "Ta", "Si", "Ta", "Ta", "Ta", "Ta", "Ta", "Ta", "Ta", "Ta", "Ta", "Ta", "Ta", "Ta", "Ta", "Ta", "Ta", "Ta", "Ta", "Ta", "Ta", "Ta", "Ta", "Ta", "Ta", "Ta", "Ta", "Ta", "Ta", "Ta", "Ta", "Ta", "Ta", "Ta", "Ta", "Ta", "Ta", "Ta", "Ta", "Ta", "Ta", "Ta", "Ta", "Ta", "Ta", "Ta", "Ta", "Ta", "Ta", "Ta", "Ta", "Ta", "Ta", "Ta", "Ta", "Ta", "Ta", "Ta", "Ta", "Ta", "Ta", "Ta", "Ta", "Ta", "Ta", "Ta", "Ta", "Ta", "Ta", "Ta", "Ta", "Ta", "Ta", "Ta", "Ta", "Ta", "Ta", "Ta", "Ta", "Ta", "Ta", "Ta", "Ta", "Ta", "Ta", "Ta", "Ta", "Ta", "Ta", "Ta", "Ta", "Ta", "Ta"], "cell": [[9.9156, 0.0, 0.0], [0.0, 10.45196, 0.0], [0.0, 0.0, 19.384134]], "positions": [[1.975987, 3.043954, 15.089564], [3.418843, 1.116239, 16.438615], [3.385454, 4.251491, 17.300606], [1.786602, 2.21185, 18.422895], [10.054418, 0.092934, 19.429615], [3.416462, 3.205592, 1.101801], [1.820309, 1.158311, 2.187931], [1.86904, 4.267594, 3.263098], [3.491874, 2.15115, 4.170474], [0.882343, 0.516291, 13.933535], [3.97756, 3.566342, 12.686185], [2.313876, 1.502017, 11.731546], [2.344714, 4.607607, 10.671602], [0.689062, 2.511451, 9.597035], [2.349876, 0.43199, 8.583124], [2.117848, 3.337013, 6.98073], [0.357173, 1.317646, 6.958269], [4.110665, 4.691663, 5.403524], [3.618221, 8.276909, 15.075157], [5.050955, 6.32092, 16.410253], [5.088197, 9.435979, 17.258306], [3.427947, 7.42776, 18.391186], [1.790233, 5.32539, 19.451957], [5.054243, 8.412412, 1.087778], [3.394273, 6.395557, 2.225618], [3.484656, 9.493398, 3.219213], [5.076474, 7.334885, 4.227575], [2.769272, 5.637737, 14.005179], [5.613077, 8.836639, 12.812977], [3.987121, 6.722395, 11.760969], [4.002262, 9.862444, 10.744229], [2.350749, 7.74994, 9.635707], [3.93702, 5.580272, 8.590658], [3.968231, 8.877899, 7.489911], [2.459556, 6.657448, 6.585922], [5.589073, 9.981875, 5.365507], [5.120393, 3.139837, 15.09269], [6.657652, 1.143529, 16.359769], [6.740808, 4.207871, 17.240458], [5.104448, 2.201685, 18.360412], [3.44548, 0.075367, 19.409476], [6.766372, 3.182505, 1.03149], [5.140849, 1.093022, 2.100927], [5.163433, 4.271379, 3.007273], [6.573806, 2.177128, 4.276276], [4.060371, 0.510619, 13.924049], [7.277817, 3.605591, 12.770249], [5.667611, 1.469933, 11.850578], [5.657995, 4.632327, 10.707615], [3.972986, 2.522182, 9.596706], [5.638525, 0.404688, 8.715799], [5.758575, 3.621798, 7.57765], [4.252479, 1.548227, 6.659838], [7.224276, 4.817103, 5.406706], [6.976559, 8.220838, 15.08411], [8.390326, 6.330168, 16.442923], [8.350599, 9.473691, 17.284925], [6.739158, 7.427264, 18.382011], [5.080449, 5.307595, 19.402644], [8.392018, 8.418244, 1.046205], [6.779497, 6.347488, 2.083509], [6.811334, 9.471573, 3.053256], [8.235196, 7.39569, 4.245851], [5.836875, 5.719486, 13.937177], [8.978267, 8.77293, 12.725931], [7.28568, 6.71635, 11.809556], [7.261038, 9.845991, 10.805716], [5.618939, 7.75164, 9.694521], [7.296911, 5.647393, 8.70084], [7.273627, 8.864351, 7.607946], [5.680009, 6.759346, 6.746941], [8.821172, 10.009332, 5.383725], [8.614345, 3.026515, 15.060855], [10.019763, 1.097423, 16.425439], [10.061043, 4.221543, 17.270304], [8.39879, 2.205854, 18.375955], [6.742014, 0.07363, 19.392135], [10.077081, 3.210923, 1.124041], [8.412023, 1.173676, 2.178723], [8.443154, 4.229926, 3.074005], [9.97997, 2.230765, 4.48628], [7.740594, 0.3829, 14.027069], [0.699593, 3.628158, 12.763357], [8.962335, 1.51292, 11.805813], [8.989902, 4.632355, 10.714163], [7.298096, 2.535597, 9.740845], [8.867692, 0.346493, 8.814415], [9.013939, 3.654775, 7.505015], [7.444991, 1.515383, 6.728001], [0.31166, 5.128648, 5.270282], [0.189944, 8.37553, 15.116895], [1.710137, 6.370818, 16.368941], [1.785937, 9.44388, 17.274082], [0.158388, 7.433132, 18.392584], [8.426846, 5.292094, 19.398659], [1.808868, 8.453111, 1.098181], [10.089273, 6.36332, 2.183646], [0.152596, 9.588274, 3.052349], [1.357486, 7.705022, 4.414908], [9.12187, 5.702549, 13.954198], [2.305223, 8.811906, 12.764982], [0.748052, 6.670433, 11.798771], [0.727175, 9.843625, 10.72948], [8.959873, 7.741429, 9.717747], [0.74699, 5.57326, 8.577985], [0.742616, 8.891185, 7.537447], [8.971634, 6.871281, 6.781468], [2.043845, 10.49763, 5.472638]]}}, {"cell": "Σ5(310) tilt boundary with one Si", "site": "interstitial, with like sites only 3.14 Å apart, 9 neighbours at 2.48–3.05 Å and the next at 3.68", "energy_from_the_grain_eV": -0.604, "k_mesh": [3, 3, 2], "energy_eV": -1074606.3857349865, "stress_GPa": [[2.7879, -0.2187, 0.5097], [-0.2187, 0.9773, -0.408], [0.5097, -0.408, -1.5927]], "total_site_moment_bohr_magnetons": 0.0, "start_made_by": "relaxation in the learned potential PET-OMat", "start_angstrom": {"symbols": ["Ta", "Ta", "Ta", "Ta", "Ta", "Ta", "Ta", "Ta", "Ta", "Ta", "Ta", "Ta", "Ta", "Ta", "Ta", "Ta", "Ta", "Ta", "Ta", "Ta", "Ta", "Ta", "Ta", "Ta", "Ta", "Ta", "Ta", "Ta", "Ta", "Ta", "Ta", "Ta", "Ta", "Ta", "Ta", "Ta", "Ta", "Ta", "Ta", "Ta", "Ta", "Ta", "Ta", "Ta", "Ta", "Ta", "Ta", "Ta", "Ta", "Ta", "Ta", "Ta", "Ta", "Ta", "Ta", "Ta", "Ta", "Ta", "Ta", "Ta", "Ta", "Ta", "Ta", "Ta", "Ta", "Ta", "Ta", "Ta", "Ta", "Ta", "Ta", "Ta", "Ta", "Ta", "Ta", "Ta", "Ta", "Ta", "Ta", "Ta", "Ta", "Ta", "Ta", "Ta", "Ta", "Ta", "Ta", "Ta", "Ta", "Ta", "Ta", "Ta", "Ta", "Ta", "Ta", "Ta", "Ta", "Ta", "Ta", "Ta", "Ta", "Ta", "Ta", "Ta", "Ta", "Ta", "Ta", "Ta", "Si"], "cell": [[9.9156, 0.0, 0.0], [0.0, 10.45196, 0.0], [0.0, 0.0, 19.384134]], "positions": [[1.972322, 3.146136, 15.088474], [3.28273, 1.122189, 16.405812], [3.217718, 4.281379, 17.380112], [1.612012, 2.212232, 18.412081], [9.880563, 0.078434, 19.417107], [3.236133, 3.179334, 1.080106], [1.604778, 1.143042, 2.170105], [1.638783, 4.228063, 3.041731], [3.017249, 2.226314, 4.360204], [1.224911, 0.309009, 14.040693], [4.190629, 3.63349, 12.701571], [2.61911, 1.468577, 11.7987], [2.574971, 4.693021, 10.671464], [0.898668, 2.565415, 9.671827], [2.535218, 0.458541, 8.658427], [2.528826, 3.639728, 7.55811], [0.888671, 1.53409, 6.675998], [3.945453, 4.768102, 5.429302], [3.458504, 8.401996, 15.1456], [4.836401, 6.428814, 16.435614], [4.941409, 9.554365, 17.29656], [3.237164, 7.449643, 18.421662], [1.559091, 5.297887, 19.415771], [4.907557, 8.439642, 1.080952], [3.242291, 6.375069, 2.189778], [3.30981, 9.471212, 3.047774], [4.674314, 7.45784, 4.368012], [2.769774, 5.730714, 14.048161], [5.800608, 8.838015, 12.707899], [4.192067, 6.72611, 11.787358], [4.222368, 9.912191, 10.692628], [2.53363, 7.800563, 9.689747], [4.182234, 5.693279, 8.65478], [4.182256, 8.864737, 7.559969], [2.537474, 6.764799, 6.665229], [5.613642, 9.985673, 5.432784], [4.91264, 3.307457, 15.257878], [6.673361, 1.340362, 16.247044], [6.456864, 4.352254, 17.513534], [4.916575, 2.19274, 18.409445], [3.273571, 0.094767, 19.436887], [6.5418, 3.198003, 1.081406], [4.915321, 1.145363, 2.180763], [4.95749, 4.240403, 3.06611], [6.34392, 2.214845, 4.360477], [4.511092, 0.517328, 14.094296], [7.428697, 3.582922, 12.748077], [5.88177, 1.453851, 11.811266], [5.863173, 4.674796, 10.719381], [4.204281, 2.566307, 9.693064], [5.836474, 0.461389, 8.663791], [5.834114, 3.635623, 7.570284], [4.198802, 1.535893, 6.660565], [7.273199, 4.746843, 5.438202], [6.627793, 8.395439, 15.204954], [8.182432, 6.468761, 16.39705], [8.181331, 9.488499, 17.277995], [6.543968, 7.465693, 18.429807], [4.852205, 5.359525, 19.520575], [8.209213, 8.425996, 1.062949], [6.566005, 6.385976, 2.194489], [6.625315, 9.468735, 3.060873], [7.997422, 7.433942, 4.36501], [5.933302, 5.789263, 14.017259], [9.166066, 8.765142, 12.658745], [7.509941, 6.671492, 11.830119], [7.507319, 9.866563, 10.704004], [5.851687, 7.796794, 9.695119], [7.479591, 5.680476, 8.674925], [7.486982, 8.863406, 7.571619], [5.852298, 6.759712, 6.664818], [8.924401, 9.976731, 5.428749], [9.251057, 2.460255, 14.448107], [9.934481, 1.011676, 16.482626], [9.734553, 4.169445, 17.132413], [8.200512, 2.179117, 18.440703], [6.572604, 0.106421, 19.447166], [9.852057, 3.181578, 1.053091], [8.224703, 1.146704, 2.169631], [8.264807, 4.233274, 3.050136], [9.637257, 2.210501, 4.36899], [7.840555, 0.151981, 14.040724], [1.008241, 3.634988, 12.579618], [9.195384, 1.440258, 11.790441], [9.133836, 4.663023, 10.70443], [7.500667, 2.561732, 9.702402], [9.138652, 0.455599, 8.681306], [9.135466, 3.637042, 7.567026], [7.504954, 1.52992, 6.670133], [0.642813, 4.762892, 5.420791], [0.199624, 8.264513, 15.104685], [1.552881, 6.298046, 16.40733], [1.637627, 9.437713, 17.294053], [-0.056178, 7.42234, 18.404115], [8.234313, 5.324067, 19.459508], [1.596821, 8.409421, 1.060056], [9.866056, 6.364648, 2.167368], [0.003093, 9.46468, 3.037718], [1.367383, 7.451548, 4.360759], [9.483041, 5.494129, 14.130995], [2.549738, 8.827972, 12.680375], [0.890507, 6.691445, 11.824415], [0.920223, 9.890768, 10.703256], [9.146615, 7.775488, 9.701613], [0.863699, 5.68421, 8.662596], [0.875635, 8.863468, 7.565847], [9.152553, 6.760385, 6.674848], [2.297292, 9.993038, 5.422961], [7.525274, 4.171786, 15.304084]]}, "relaxed_by_dft_angstrom": {"symbols": ["Ta", "Ta", "Ta", "Ta", "Ta", "Ta", "Ta", "Ta", "Ta", "Ta", "Ta", "Ta", "Ta", "Ta", "Ta", "Ta", "Ta", "Ta", "Ta", "Ta", "Ta", "Ta", "Ta", "Ta", "Ta", "Ta", "Ta", "Ta", "Ta", "Ta", "Ta", "Ta", "Ta", "Ta", "Ta", "Ta", "Ta", "Ta", "Ta", "Ta", "Ta", "Ta", "Ta", "Ta", "Ta", "Ta", "Ta", "Ta", "Ta", "Ta", "Ta", "Ta", "Ta", "Ta", "Ta", "Ta", "Ta", "Ta", "Ta", "Ta", "Ta", "Ta", "Ta", "Ta", "Ta", "Ta", "Ta", "Ta", "Ta", "Ta", "Ta", "Ta", "Ta", "Ta", "Ta", "Ta", "Ta", "Ta", "Ta", "Ta", "Ta", "Ta", "Ta", "Ta", "Ta", "Ta", "Ta", "Ta", "Ta", "Ta", "Ta", "Ta", "Ta", "Ta", "Ta", "Ta", "Ta", "Ta", "Ta", "Ta", "Ta", "Ta", "Ta", "Ta", "Ta", "Ta", "Ta", "Ta", "Si"], "cell": [[9.9156, 0.0, 0.0], [0.0, 10.45196, 0.0], [0.0, 0.0, 19.384134]], "positions": [[2.014979, 3.136983, 15.089846], [3.264386, 1.077961, 16.410034], [3.219637, 4.255144, 17.376336], [1.609854, 2.178499, 18.388989], [9.878465, 0.051565, 19.41211], [3.239421, 3.143114, 1.082718], [1.612415, 1.110667, 2.163057], [1.63729, 4.184923, 3.043933], [3.060433, 2.186166, 4.339012], [1.214849, 0.340978, 13.989948], [4.172909, 3.653501, 12.701628], [2.599535, 1.50811, 11.804158], [2.564613, 4.731788, 10.698543], [0.895417, 2.602621, 9.67729], [2.531472, 0.488375, 8.662275], [2.526409, 3.672457, 7.573915], [0.8981, 1.561753, 6.675749], [3.954461, 4.769193, 5.442435], [3.474446, 8.378892, 15.159271], [4.828926, 6.37163, 16.409178], [4.950156, 9.51531, 17.282111], [3.242042, 7.410229, 18.402297], [1.554414, 5.264793, 19.411824], [4.912665, 8.406554, 1.079049], [3.244762, 6.338145, 2.193588], [3.309074, 9.43444, 3.039864], [4.675668, 7.43634, 4.368195], [2.774651, 5.728993, 14.039122], [5.790383, 8.878229, 12.703419], [4.19561, 6.774298, 11.78957], [4.218943, 9.950095, 10.707538], [2.530866, 7.831691, 9.689677], [4.182664, 5.720639, 8.664658], [4.1822, 8.892565, 7.570699], [2.542086, 6.796389, 6.672498], [5.557731, 10.022264, 5.4098], [4.935233, 3.294895, 15.232067], [6.691082, 1.321549, 16.231297], [6.420047, 4.337259, 17.529449], [4.921955, 2.165164, 18.402503], [3.274263, 0.061759, 19.422547], [6.546032, 3.151345, 1.092431], [4.935737, 1.096828, 2.169432], [4.949866, 4.212924, 3.069574], [6.339513, 2.205825, 4.351791], [4.470901, 0.536697, 14.077246], [7.449546, 3.589673, 12.771497], [5.870067, 1.503023, 11.826176], [5.879293, 4.71442, 10.75112], [4.203587, 2.605297, 9.70653], [5.834225, 0.49459, 8.666684], [5.842951, 3.665315, 7.591784], [4.197652, 1.574921, 6.678699], [7.273938, 4.765747, 5.44103], [6.659272, 8.388293, 15.169516], [8.153565, 6.419432, 16.390164], [8.164848, 9.457018, 17.283519], [6.544352, 7.430333, 18.417501], [4.844654, 5.326951, 19.521213], [8.211129, 8.396832, 1.064297], [6.571695, 6.35274, 2.204984], [6.63017, 9.424744, 3.072995], [8.032361, 7.405633, 4.359368], [5.930931, 5.79554, 13.964501], [9.183621, 8.794167, 12.668282], [7.49838, 6.734039, 11.833604], [7.506885, 9.910067, 10.709342], [5.850682, 7.831634, 9.695338], [7.47891, 5.708549, 8.679985], [7.477527, 8.901133, 7.56482], [5.854201, 6.787723, 6.673639], [8.919923, 9.994961, 5.417431], [9.266587, 2.487195, 14.512015], [9.920329, 0.92591, 16.456648], [9.754875, 4.159627, 17.154054], [8.219596, 2.159261, 18.405303], [6.57784, 0.078613, 19.428314], [9.844871, 3.143517, 1.050845], [8.226132, 1.104215, 2.172806], [8.262865, 4.199191, 3.055873], [9.661622, 2.190589, 4.354709], [7.845757, 0.197802, 14.021345], [0.984895, 3.651197, 12.626252], [9.186949, 1.481462, 11.769888], [9.140291, 4.701058, 10.729799], [7.489134, 2.6015, 9.708327], [9.130532, 0.490938, 8.681167], [9.133676, 3.664675, 7.576096], [7.507856, 1.561808, 6.666328], [0.631961, 4.777899, 5.416497], [0.155012, 8.301759, 15.145978], [1.541256, 6.271647, 16.391431], [1.641493, 9.39941, 17.316236], [-0.05338, 7.392553, 18.389502], [8.224878, 5.293195, 19.462237], [1.59295, 8.368856, 1.057624], [9.87094, 6.325397, 2.16335], [0.006294, 9.431722, 3.039838], [1.393213, 7.418196, 4.343635], [9.458908, 5.566581, 14.099997], [2.568435, 8.84925, 12.693993], [0.898195, 6.729884, 11.827881], [0.922313, 9.926742, 10.715284], [9.145989, 7.811256, 9.702473], [0.863189, 5.709793, 8.672271], [0.872674, 8.896247, 7.572898], [9.154346, 6.788592, 6.688924], [2.295736, 9.996178, 5.413236], [7.519419, 4.112977, 15.320201]]}}, {"cell": "clean Σ5(210) tilt boundary", "k_mesh": [3, 5, 2], "energy_eV": -835308.8032134116, "stress_GPa": [[0.7953, 0.0157, -0.1755], [0.0157, 1.0416, 0.3076], [-0.1755, 0.3076, 0.9779]], "total_site_moment_bohr_magnetons": 0.0, "start_made_by": "relaxation in the learned potential PET-OMat", "start_angstrom": {"symbols": ["Ta", "Ta", "Ta", "Ta", "Ta", "Ta", "Ta", "Ta", "Ta", "Ta", "Ta", "Ta", "Ta", "Ta", "Ta", "Ta", "Ta", "Ta", "Ta", "Ta", "Ta", "Ta", "Ta", "Ta", "Ta", "Ta", "Ta", "Ta", "Ta", "Ta", "Ta", "Ta", "Ta", "Ta", "Ta", "Ta", "Ta", "Ta", "Ta", "Ta", "Ta", "Ta", "Ta", "Ta", "Ta", "Ta", "Ta", "Ta", "Ta", "Ta", "Ta", "Ta", "Ta", "Ta", "Ta", "Ta", "Ta", "Ta", "Ta", "Ta", "Ta", "Ta", "Ta", "Ta", "Ta", "Ta", "Ta", "Ta", "Ta", "Ta", "Ta", "Ta", "Ta", "Ta", "Ta", "Ta", "Ta", "Ta", "Ta", "Ta", "Ta", "Ta", "Ta", "Ta"], "cell": [[9.9156, 0.0, 0.0], [0.0, 7.390652, -0.0], [-0.110173, -1.354953, 21.16825]], "positions": [[2.331821, 5.720113, 16.46456], [0.707757, 3.437848, 17.27122], [2.367544, 1.198331, 17.72173], [0.707716, -0.966713, 18.577754], [2.358245, 4.180233, 19.387665], [0.709623, 1.94522, 20.054784], [2.362654, -0.242961, 20.779695], [0.817582, 6.259807, 0.418793], [2.470614, 4.071626, 1.143704], [0.821991, 1.836613, 1.810823], [2.47252, 6.983559, 2.620734], [0.812692, 4.818515, 3.476759], [2.47248, 2.578999, 3.927269], [0.848415, 0.296733, 4.733928], [2.388651, 2.924441, 15.149951], [0.732901, 0.554519, 15.19056], [2.448808, 5.698879, 13.828199], [0.764346, 3.420771, 13.027837], [2.407358, 1.151519, 12.613244], [0.765947, 6.351472, 11.695096], [2.420421, 4.150055, 10.894097], [0.759815, 1.866792, 10.304392], [2.41429, -0.334626, 9.503392], [0.772878, 4.865328, 8.585244], [2.41589, 2.596075, 8.170651], [0.731429, 0.317967, 7.370289], [2.447335, 5.462327, 6.007928], [0.791585, 3.092405, 6.048538], [5.637021, 5.720113, 16.46456], [4.012957, 3.437848, 17.27122], [5.672744, 1.198331, 17.72173], [4.012916, -0.966713, 18.577754], [5.663445, 4.180233, 19.387665], [4.014823, 1.94522, 20.054784], [5.667854, -0.242961, 20.779695], [4.122782, 6.259807, 0.418793], [5.775814, 4.071626, 1.143704], [4.127191, 1.836613, 1.810823], [5.77772, 6.983559, 2.620734], [4.117892, 4.818515, 3.476759], [5.77768, 2.578999, 3.927269], [4.153615, 0.296733, 4.733928], [5.693851, 2.924441, 15.149951], [4.038101, 0.554519, 15.19056], [5.754008, 5.698879, 13.828199], [4.069546, 3.420771, 13.027837], [5.712558, 1.151519, 12.613244], [4.071147, 6.351472, 11.695096], [5.725621, 4.150055, 10.894097], [4.065015, 1.866792, 10.304392], [5.71949, -0.334626, 9.503392], [4.078078, 4.865328, 8.585244], [5.72109, 2.596075, 8.170651], [4.036629, 0.317967, 7.370289], [5.752535, 5.462327, 6.007928], [4.096785, 3.092405, 6.048538], [8.942221, 5.720113, 16.46456], [7.318157, 3.437848, 17.27122], [8.977944, 1.198331, 17.72173], [7.318116, -0.966713, 18.577754], [8.968645, 4.180233, 19.387665], [7.320023, 1.94522, 20.054784], [8.973054, -0.242961, 20.779695], [7.427982, 6.259807, 0.418793], [9.081014, 4.071626, 1.143704], [7.432391, 1.836613, 1.810823], [9.08292, 6.983559, 2.620734], [7.423092, 4.818515, 3.476759], [9.08288, 2.578999, 3.927269], [7.458815, 0.296733, 4.733928], [8.999051, 2.924441, 15.149951], [7.343301, 0.554519, 15.19056], [9.059208, 5.698879, 13.828199], [7.374746, 3.420771, 13.027837], [9.017758, 1.151519, 12.613244], [7.376347, 6.351472, 11.695096], [9.030821, 4.150055, 10.894097], [7.370215, 1.866792, 10.304392], [9.02469, -0.334626, 9.503392], [7.383278, 4.865328, 8.585244], [9.02629, 2.596075, 8.170651], [7.341829, 0.317967, 7.370289], [9.057735, 5.462327, 6.007928], [7.401985, 3.092405, 6.048538]]}, "relaxed_by_dft_angstrom": {"symbols": ["Ta", "Ta", "Ta", "Ta", "Ta", "Ta", "Ta", "Ta", "Ta", "Ta", "Ta", "Ta", "Ta", "Ta", "Ta", "Ta", "Ta", "Ta", "Ta", "Ta", "Ta", "Ta", "Ta", "Ta", "Ta", "Ta", "Ta", "Ta", "Ta", "Ta", "Ta", "Ta", "Ta", "Ta", "Ta", "Ta", "Ta", "Ta", "Ta", "Ta", "Ta", "Ta", "Ta", "Ta", "Ta", "Ta", "Ta", "Ta", "Ta", "Ta", "Ta", "Ta", "Ta", "Ta", "Ta", "Ta", "Ta", "Ta", "Ta", "Ta", "Ta", "Ta", "Ta", "Ta", "Ta", "Ta", "Ta", "Ta", "Ta", "Ta", "Ta", "Ta", "Ta", "Ta", "Ta", "Ta", "Ta", "Ta", "Ta", "Ta", "Ta", "Ta", "Ta", "Ta"], "cell": [[9.9156, 0.0, 0.0], [0.0, 7.390652, 0.0], [-0.110173, -1.354953, 21.16825]], "positions": [[2.364726, 5.75536, 16.463257], [0.719216, 3.47511, 17.212908], [2.372584, 1.212873, 17.732911], [0.716067, -0.950375, 18.573926], [2.365039, 4.183487, 19.363281], [0.711628, 1.952813, 20.061091], [2.363083, -0.239271, 20.784407], [0.817154, 6.256117, 0.414081], [2.468608, 4.064034, 1.137398], [0.815198, 1.833359, 1.835207], [2.464169, 6.967221, 2.624562], [0.807653, 4.803973, 3.465577], [2.461021, 2.541736, 3.985581], [0.815511, 0.261486, 4.735232], [2.391079, 2.833322, 15.153283], [0.73687, 0.506057, 15.173899], [2.424393, 5.732761, 13.83112], [0.758031, 3.450797, 13.090516], [2.407962, 1.176406, 12.5863], [0.762352, 6.370511, 11.702015], [2.417459, 4.134384, 10.928939], [0.762777, 1.882463, 10.269549], [2.417885, -0.353665, 9.496474], [0.772275, 4.84044, 8.612188], [2.422205, 2.56605, 8.107973], [0.755844, 0.284086, 7.367368], [2.443366, 5.51079, 6.024589], [0.789157, 3.183525, 6.045205], [5.669926, 5.75536, 16.463257], [4.024416, 3.47511, 17.212908], [5.677784, 1.212873, 17.732911], [4.021267, -0.950375, 18.573926], [5.670239, 4.183487, 19.363281], [4.016828, 1.952813, 20.061091], [5.668283, -0.239271, 20.784407], [4.122354, 6.256117, 0.414081], [5.773808, 4.064034, 1.137398], [4.120398, 1.833359, 1.835207], [5.769369, 6.967221, 2.624562], [4.112853, 4.803973, 3.465577], [5.766221, 2.541736, 3.985581], [4.120711, 0.261486, 4.735232], [5.696279, 2.833322, 15.153283], [4.04207, 0.506057, 15.173899], [5.729593, 5.732761, 13.83112], [4.063231, 3.450797, 13.090516], [5.713162, 1.176406, 12.5863], [4.067552, 6.370511, 11.702015], [5.722659, 4.134384, 10.928939], [4.067977, 1.882463, 10.269549], [5.723085, -0.353665, 9.496474], [4.077475, 4.84044, 8.612188], [5.727405, 2.56605, 8.107973], [4.061044, 0.284086, 7.367368], [5.748566, 5.51079, 6.024589], [4.094357, 3.183525, 6.045205], [8.975126, 5.75536, 16.463257], [7.329616, 3.47511, 17.212908], [8.982984, 1.212873, 17.732911], [7.326467, -0.950375, 18.573926], [8.975439, 4.183487, 19.363281], [7.322028, 1.952813, 20.061091], [8.973483, -0.239271, 20.784407], [7.427554, 6.256117, 0.414081], [9.079008, 4.064034, 1.137398], [7.425598, 1.833359, 1.835207], [9.074569, 6.967221, 2.624562], [7.418053, 4.803973, 3.465577], [9.071421, 2.541736, 3.985581], [7.425911, 0.261486, 4.735232], [9.001479, 2.833322, 15.153283], [7.34727, 0.506057, 15.173899], [9.034793, 5.732761, 13.83112], [7.368431, 3.450797, 13.090516], [9.018362, 1.176406, 12.5863], [7.372752, 6.370511, 11.702015], [9.027859, 4.134384, 10.928939], [7.373177, 1.882463, 10.269549], [9.028285, -0.353665, 9.496474], [7.382675, 4.84044, 8.612188], [9.032605, 2.56605, 8.107973], [7.366244, 0.284086, 7.367368], [9.053766, 5.51079, 6.024589], [7.399557, 3.183525, 6.045205]]}}, {"cell": "Σ5(210) tilt boundary with one Si", "site": "interstitial, with the grains slid, 9 neighbours at 2.50–2.96 Å and the next at 3.83", "energy_from_the_grain_eV": -1.652, "k_mesh": [3, 5, 2], "energy_eV": -835950.0282163039, "stress_GPa": [[-0.989, 0.0007, -0.2195], [0.0007, -0.0916, 0.3272], [-0.2195, 0.3272, -1.1019]], "total_site_moment_bohr_magnetons": 0.0, "start_made_by": "relaxation in the learned potential PET-OMat", "start_angstrom": {"symbols": ["Ta", "Ta", "Ta", "Ta", "Ta", "Ta", "Ta", "Ta", "Ta", "Ta", "Ta", "Ta", "Ta", "Ta", "Ta", "Ta", "Ta", "Ta", "Ta", "Ta", "Ta", "Ta", "Ta", "Ta", "Ta", "Ta", "Ta", "Ta", "Ta", "Ta", "Ta", "Ta", "Ta", "Ta", "Ta", "Ta", "Ta", "Ta", "Ta", "Ta", "Ta", "Ta", "Ta", "Ta", "Ta", "Ta", "Ta", "Ta", "Ta", "Ta", "Ta", "Ta", "Ta", "Ta", "Ta", "Ta", "Ta", "Ta", "Ta", "Ta", "Ta", "Ta", "Ta", "Ta", "Ta", "Ta", "Ta", "Ta", "Ta", "Ta", "Ta", "Ta", "Ta", "Ta", "Ta", "Ta", "Ta", "Ta", "Ta", "Ta", "Ta", "Ta", "Ta", "Ta", "Si"], "cell": [[9.9156, 0.0, 0.0], [0.0, 7.390652, 0.0], [-0.110173, -1.354953, 21.16825]], "positions": [[2.422643, 5.093752, 16.263508], [0.788048, 2.924968, 17.135626], [2.388069, 0.62102, 17.937294], [0.730772, -1.58575, 18.583751], [2.387906, 3.600244, 19.309563], [0.724159, 1.344208, 20.122772], [2.375592, -0.844895, 20.844615], [0.827987, 5.65834, 0.33264], [2.478196, 3.400353, 1.126691], [0.815487, 1.240279, 2.010496], [2.468297, 6.378438, 2.439045], [0.829473, 4.094392, 3.207629], [2.447504, 1.854453, 4.582546], [0.766549, -0.511048, 4.541354], [2.377901, 2.081528, 14.965553], [0.745505, -0.170258, 15.772496], [2.378822, 6.856818, 13.643078], [0.786109, 4.445159, 13.854658], [2.439681, 2.101972, 12.205459], [0.782711, 7.144811, 11.482127], [2.41547, 4.852847, 11.136518], [0.810279, 2.712411, 9.983935], [2.432662, 0.438799, 9.308706], [0.769838, 5.573436, 8.798756], [2.437964, 3.379647, 7.821005], [0.798984, 1.19645, 7.049428], [2.434395, 6.405026, 6.64964], [0.758336, 4.205375, 5.823433], [5.729344, 5.05275, 16.236473], [4.010573, 2.921302, 17.123216], [5.685859, 0.64679, 17.939424], [4.048596, -1.5863, 18.580069], [5.69852, 3.597924, 19.29717], [4.031918, 1.343862, 20.120601], [5.682241, -0.844852, 20.837868], [4.138418, 5.658142, 0.332348], [5.785163, 3.400169, 1.126857], [4.123173, 1.239217, 2.010318], [5.775156, 6.376654, 2.439926], [4.134752, 4.093795, 3.206981], [5.75782, 1.842612, 4.56916], [4.081836, -0.51303, 4.541614], [5.533687, 2.104752, 15.068534], [4.041834, -0.173077, 15.767677], [5.70733, 6.728313, 13.640726], [4.008085, 4.444474, 13.846543], [5.373808, 2.163459, 12.218848], [4.054019, 7.143471, 11.480529], [5.724025, 4.857835, 11.136387], [4.045378, 2.714927, 9.973672], [5.736608, 0.492968, 9.334091], [4.090185, 5.57418, 8.795856], [5.769765, 3.383576, 7.884943], [4.125079, 1.19595, 7.047746], [5.745121, 6.406343, 6.665816], [4.095725, 4.202916, 5.82321], [9.026456, 5.057776, 16.244661], [7.349589, 2.916024, 17.088631], [9.002188, 0.647381, 17.943163], [7.346532, -1.594582, 18.567451], [8.986853, 3.599005, 19.300977], [7.33499, 1.350101, 20.123853], [8.983014, -0.844008, 20.838555], [7.440357, 5.658287, 0.330152], [9.086002, 3.400736, 1.127957], [7.426858, 1.238882, 2.00932], [9.078262, 6.375933, 2.438394], [7.438296, 4.092879, 3.217334], [9.053241, 1.846346, 4.571429], [7.386281, -0.52316, 4.544865], [9.156509, 2.114004, 15.103376], [7.350053, -0.130709, 15.806354], [8.97429, 6.727165, 13.646451], [7.354537, 4.259148, 13.711], [9.414075, 2.160223, 12.258613], [7.377738, 7.248416, 11.450604], [9.033864, 4.853245, 11.142284], [7.393238, 2.731315, 10.181679], [9.046842, 0.491388, 9.337079], [7.387903, 5.575815, 8.82595], [9.02608, 3.383243, 7.887221], [7.420686, 1.198843, 7.058646], [9.039997, 6.405896, 6.66834], [7.383815, 4.19801, 5.843399], [7.370183, 1.33564, 13.567354]]}, "relaxed_by_dft_angstrom": {"symbols": ["Ta", "Ta", "Ta", "Ta", "Ta", "Ta", "Ta", "Ta", "Ta", "Ta", "Ta", "Ta", "Ta", "Ta", "Ta", "Ta", "Ta", "Ta", "Ta", "Ta", "Ta", "Ta", "Ta", "Ta", "Ta", "Ta", "Ta", "Ta", "Ta", "Ta", "Ta", "Ta", "Ta", "Ta", "Ta", "Ta", "Ta", "Ta", "Ta", "Ta", "Ta", "Ta", "Ta", "Ta", "Ta", "Ta", "Ta", "Ta", "Ta", "Ta", "Ta", "Ta", "Ta", "Ta", "Ta", "Ta", "Ta", "Ta", "Ta", "Ta", "Ta", "Ta", "Ta", "Ta", "Ta", "Ta", "Ta", "Ta", "Ta", "Ta", "Ta", "Ta", "Ta", "Ta", "Ta", "Ta", "Ta", "Ta", "Ta", "Ta", "Ta", "Ta", "Ta", "Ta", "Si"], "cell": [[9.9156, 0.0, 0.0], [0.0, 7.390652, 0.0], [-0.110173, -1.354953, 21.16825]], "positions": [[2.39163, 5.025932, 16.252805], [0.776901, 2.857673, 17.16987], [2.38451, 0.575411, 17.897945], [0.725869, -1.635158, 18.592848], [2.381956, 3.57015, 19.328284], [0.727146, 1.314184, 20.113557], [2.375579, -0.877298, 20.831536], [0.831403, 5.643126, 0.355269], [2.480014, 3.386917, 1.141849], [0.824081, 1.228013, 1.97337], [2.475271, 6.355346, 2.493385], [0.824006, 4.084766, 3.232322], [2.457283, 1.941874, 4.526852], [0.800772, -0.383368, 4.532742], [2.388139, 2.156149, 14.984996], [0.759494, -0.157145, 15.749029], [2.405876, 6.699484, 13.645434], [0.788846, 4.358233, 13.67006], [2.425557, 2.139421, 12.29374], [0.785747, 7.204745, 11.549325], [2.421641, 4.986627, 11.052848], [0.809648, 2.776353, 10.104011], [2.427911, 0.511196, 9.390593], [0.774078, 5.676377, 8.724233], [2.432294, 3.442989, 7.937519], [0.78605, 1.247549, 7.090569], [2.438996, 6.370157, 6.572604], [0.782508, 4.101242, 5.841918], [5.699979, 4.983855, 16.251691], [4.002199, 2.856711, 17.160239], [5.67114, 0.604065, 17.922759], [4.039671, -1.634727, 18.591275], [5.693643, 3.563115, 19.316454], [4.027518, 1.31408, 20.111997], [5.680293, -0.874648, 20.827745], [4.136692, 5.643292, 0.354131], [5.785614, 3.388711, 1.136874], [4.12749, 1.228208, 1.97275], [5.780534, 6.35593, 2.487092], [4.138985, 4.08493, 3.231361], [5.765421, 1.935592, 4.533145], [4.11217, -0.384069, 4.532775], [5.500891, 2.165913, 15.042922], [4.025265, -0.160072, 15.747916], [5.735142, 6.631846, 13.64823], [4.021842, 4.3582, 13.678553], [5.522335, 2.14973, 12.221381], [4.054093, 7.206642, 11.5481], [5.730478, 4.949643, 11.049085], [4.039532, 2.776418, 10.094267], [5.715847, 0.545151, 9.371685], [4.086041, 5.675866, 8.722901], [5.749625, 3.442347, 7.951503], [4.090466, 1.248187, 7.089002], [5.743874, 6.370481, 6.575984], [4.083545, 4.101677, 5.840954], [8.997927, 4.985791, 16.253215], [7.342199, 2.843546, 17.128025], [9.012735, 0.604185, 17.925819], [7.339804, -1.640062, 18.578473], [8.982606, 3.564049, 19.320348], [7.3344, 1.317144, 20.113768], [8.986211, -0.874632, 20.828289], [7.441867, 5.646829, 0.352219], [9.089958, 3.388774, 1.137781], [7.433809, 1.227754, 1.97559], [9.085152, 6.355274, 2.487577], [7.438677, 4.078804, 3.232121], [9.065283, 1.936378, 4.533985], [7.414019, -0.394695, 4.531194], [9.195004, 2.176179, 15.065733], [7.349461, -0.128646, 15.848765], [8.993543, 6.633021, 13.650709], [7.363584, 4.18955, 13.669275], [9.237807, 2.142102, 12.243355], [7.378028, 7.228286, 11.458855], [9.028449, 4.947446, 11.051451], [7.386906, 2.77373, 10.147958], [9.056548, 0.54504, 9.374485], [7.388553, 5.674167, 8.737113], [9.033912, 3.442017, 7.954325], [7.39671, 1.25115, 7.087315], [9.049917, 6.370621, 6.575838], [7.391016, 4.097882, 5.84211], [7.36447, 1.225435, 13.64604]]}}, {"cell": "Σ5(210) tilt boundary with one Si", "site": "interstitial, 9 neighbours at 2.50–2.97 Å and the next at 3.82", "energy_from_the_grain_eV": -1.64, "k_mesh": [3, 5, 2], "energy_eV": -835950.0196998019, "stress_GPa": [[-1.0183, -0.0156, -0.2204], [-0.0156, -0.116, 0.3496], [-0.2204, 0.3496, -1.061]], "total_site_moment_bohr_magnetons": 0.0, "start_made_by": "relaxation in the learned potential PET-OMat", "start_angstrom": {"symbols": ["Ta", "Ta", "Ta", "Ta", "Ta", "Ta", "Ta", "Ta", "Ta", "Ta", "Ta", "Ta", "Ta", "Ta", "Ta", "Ta", "Ta", "Ta", "Ta", "Ta", "Ta", "Ta", "Ta", "Ta", "Ta", "Ta", "Ta", "Ta", "Ta", "Ta", "Ta", "Ta", "Ta", "Ta", "Ta", "Ta", "Ta", "Ta", "Ta", "Ta", "Ta", "Ta", "Ta", "Ta", "Ta", "Ta", "Ta", "Ta", "Ta", "Ta", "Ta", "Ta", "Ta", "Ta", "Ta", "Ta", "Ta", "Ta", "Ta", "Ta", "Ta", "Ta", "Ta", "Ta", "Ta", "Ta", "Ta", "Ta", "Ta", "Ta", "Ta", "Ta", "Ta", "Ta", "Ta", "Ta", "Ta", "Ta", "Ta", "Ta", "Ta", "Ta", "Ta", "Ta", "Si"], "cell": [[9.9156, 0.0, 0.0], [0.0, 7.390652, 0.0], [-0.110173, -1.354953, 21.16825]], "positions": [[2.520224, 5.89612, 16.577283], [0.741048, 3.626285, 17.231086], [2.378916, 1.316903, 17.742624], [0.733302, -0.833262, 18.645435], [2.387209, 4.290386, 19.384736], [0.723557, 2.052204, 20.066245], [2.369801, -0.139551, 20.814537], [0.825523, 6.340439, 0.42538], [2.474019, 4.145181, 1.144907], [0.817057, 1.90902, 1.840816], [2.462583, 7.030194, 2.616183], [0.808709, 4.859635, 3.461353], [2.455462, 2.591001, 3.974561], [0.804057, 0.299849, 4.718836], [2.368328, 2.876306, 15.12698], [0.739627, 0.442002, 15.083293], [2.869365, 5.799087, 13.807083], [0.73947, 3.462215, 12.983654], [2.409154, 1.088326, 12.574032], [0.748003, 6.303548, 11.804994], [2.402817, 4.073509, 10.862792], [0.755806, 1.802827, 10.26184], [2.378607, -0.417453, 9.437362], [0.762741, 4.787398, 8.58067], [2.413219, 2.518449, 8.078736], [0.770259, 0.27037, 7.337396], [2.431772, 5.533257, 6.027924], [0.788153, 3.198286, 6.027191], [5.720061, 5.882596, 16.422462], [4.047752, 3.590934, 17.206633], [5.690317, 1.349889, 17.768241], [4.080135, -0.821842, 18.655614], [5.688143, 4.275265, 19.377697], [4.022818, 2.063715, 20.075303], [5.67803, -0.138253, 20.816792], [4.130646, 6.336176, 0.420548], [5.780489, 4.144958, 1.149211], [4.121303, 1.910305, 1.843467], [5.770491, 7.031059, 2.612391], [4.112799, 4.859808, 3.462457], [5.762168, 2.595827, 3.978099], [4.110796, 0.300299, 4.70332], [5.695515, 3.003013, 15.12378], [4.084136, 0.631383, 15.313114], [5.681138, 5.698107, 13.681269], [4.061879, 3.334977, 13.010332], [5.705112, 1.0537, 12.593937], [4.081484, 6.291719, 11.476389], [5.707589, 4.01749, 10.82021], [4.055208, 1.796667, 10.226652], [5.717335, -0.420511, 9.342678], [4.053747, 4.790484, 8.562003], [5.72571, 2.520585, 8.050504], [4.056121, 0.281336, 7.306727], [5.743641, 5.539846, 6.03698], [4.079453, 3.21465, 6.022298], [8.924013, 5.89293, 16.569328], [7.351523, 3.588342, 17.205503], [9.002039, 1.315741, 17.741758], [7.305283, -0.822612, 18.650966], [8.987896, 4.290366, 19.384143], [7.339535, 2.063699, 20.074633], [8.984406, -0.139774, 20.813109], [7.436391, 6.336201, 0.420167], [9.086995, 4.145, 1.144756], [7.429313, 1.910488, 1.843361], [9.077619, 7.030042, 2.616318], [7.418886, 4.859902, 3.461943], [9.070164, 2.594216, 3.975029], [7.416438, 0.301524, 4.704012], [9.028897, 2.875352, 15.125365], [7.312818, 0.631287, 15.31297], [8.492327, 5.802182, 13.79827], [7.331533, 3.335085, 13.011654], [9.001766, 1.090319, 12.571745], [7.328029, 6.292601, 11.47283], [9.01126, 4.073758, 10.861773], [7.372835, 1.79683, 10.22486], [9.058649, -0.417547, 9.438014], [7.388335, 4.790238, 8.56158], [9.037511, 2.517985, 8.075933], [7.402042, 0.278964, 7.307752], [9.056705, 5.530688, 6.023434], [7.405286, 3.214628, 6.022304], [0.740714, -2.354835, 14.950541]]}, "relaxed_by_dft_angstrom": {"symbols": ["Ta", "Ta", "Ta", "Ta", "Ta", "Ta", "Ta", "Ta", "Ta", "Ta", "Ta", "Ta", "Ta", "Ta", "Ta", "Ta", "Ta", "Ta", "Ta", "Ta", "Ta", "Ta", "Ta", "Ta", "Ta", "Ta", "Ta", "Ta", "Ta", "Ta", "Ta", "Ta", "Ta", "Ta", "Ta", "Ta", "Ta", "Ta", "Ta", "Ta", "Ta", "Ta", "Ta", "Ta", "Ta", "Ta", "Ta", "Ta", "Ta", "Ta", "Ta", "Ta", "Ta", "Ta", "Ta", "Ta", "Ta", "Ta", "Ta", "Ta", "Ta", "Ta", "Ta", "Ta", "Ta", "Ta", "Ta", "Ta", "Ta", "Ta", "Ta", "Ta", "Ta", "Ta", "Ta", "Ta", "Ta", "Ta", "Ta", "Ta", "Ta", "Ta", "Ta", "Ta", "Si"], "cell": [[9.9156, 0.0, 0.0], [0.0, 7.390652, 0.0], [-0.110173, -1.354953, 21.16825]], "positions": [[2.552597, 5.808382, 16.557946], [0.725242, 3.503542, 17.358284], [2.376354, 1.227881, 17.735795], [0.717572, -0.909291, 18.622493], [2.393413, 4.248501, 19.416601], [0.714338, 2.003003, 20.066632], [2.358701, -0.179178, 20.806937], [0.818403, 6.320413, 0.43844], [2.471633, 4.129181, 1.144821], [0.815774, 1.903863, 1.83323], [2.4643, 7.039989, 2.627526], [0.807971, 4.879145, 3.461415], [2.460116, 2.618753, 3.965235], [0.815725, 0.34072, 4.727997], [2.364397, 2.837323, 15.153044], [0.73961, 0.398404, 15.082661], [2.611612, 5.733565, 13.737622], [0.754935, 3.434613, 12.951291], [2.401309, 1.155838, 12.530124], [0.761024, 6.373627, 11.643498], [2.434726, 4.148216, 10.861486], [0.765045, 1.890084, 10.22178], [2.409899, -0.349406, 9.449033], [0.773194, 4.851637, 8.574851], [2.426909, 2.578196, 8.056325], [0.765677, 0.306561, 7.339707], [2.439944, 5.557191, 6.015187], [0.789619, 3.226252, 6.016447], [5.681896, 5.799076, 16.478698], [4.053888, 3.49315, 17.220206], [5.681448, 1.278651, 17.733495], [4.065751, -0.89001, 18.652144], [5.674796, 4.216324, 19.373676], [4.018138, 2.010774, 20.075437], [5.671859, -0.169465, 20.809568], [4.128494, 6.320148, 0.431883], [5.77523, 4.127307, 1.145883], [4.121912, 1.898369, 1.837244], [5.770196, 7.038033, 2.631652], [4.113248, 4.879281, 3.457541], [5.765469, 2.62042, 3.970275], [4.117543, 0.35001, 4.728767], [5.695638, 2.899815, 15.121665], [4.078601, 0.561957, 15.111901], [5.712385, 5.715851, 13.794511], [4.073301, 3.403788, 13.031997], [5.715477, 1.186986, 12.535763], [4.101217, 6.376677, 11.601431], [5.720206, 4.117296, 10.875153], [4.066289, 1.890782, 10.20743], [5.724025, -0.345815, 9.434696], [4.079827, 4.84925, 8.574918], [5.731028, 2.575185, 8.051263], [4.071501, 0.306282, 7.340676], [5.747956, 5.565746, 6.000204], [4.09342, 3.239603, 6.015951], [8.811475, 5.797358, 16.541708], [7.313553, 3.48783, 17.218066], [8.986715, 1.226307, 17.734938], [7.293366, -0.890419, 18.64338], [8.956072, 4.24768, 19.413185], [7.326589, 2.01129, 20.073994], [8.98086, -0.179881, 20.80341], [7.426405, 6.319653, 0.430352], [9.078277, 4.12873, 1.144192], [7.42541, 1.897933, 1.836444], [9.075661, 7.039431, 2.627707], [7.41658, 4.879612, 3.456932], [9.07039, 2.618925, 3.964759], [7.427667, 0.350871, 4.728217], [9.032912, 2.840752, 15.15068], [7.316458, 0.564904, 15.127883], [8.802929, 5.74824, 13.722306], [7.348751, 3.407904, 13.03327], [9.026357, 1.159792, 12.529766], [7.331139, 6.376163, 11.590634], [9.005436, 4.148172, 10.859629], [7.378725, 1.890672, 10.206103], [9.041626, -0.349391, 9.445837], [7.380457, 4.849458, 8.573794], [9.034472, 2.578061, 8.056312], [7.37541, 0.306211, 7.33966], [9.05654, 5.558067, 6.012611], [7.402926, 3.240424, 6.015653], [0.738077, -2.566912, 15.139232]]}}, {"cell": "Σ5(210) tilt boundary with one Si", "site": "in place of one Ta, 0.3 Å from site 2, 11 neighbours at 2.65–3.37 Å and the next at 3.75", "energy_from_the_grain_eV": -1.175, "k_mesh": [3, 5, 2], "energy_eV": -826005.2975697109, "stress_GPa": [[1.348, 0.0097, -0.2178], [0.0097, 1.5478, 0.0451], [-0.2178, 0.0451, 2.1365]], "total_site_moment_bohr_magnetons": 0.0, "start_made_by": "relaxation in the learned potential PET-OMat", "start_angstrom": {"symbols": ["Ta", "Ta", "Ta", "Ta", "Ta", "Ta", "Ta", "Ta", "Ta", "Ta", "Ta", "Ta", "Ta", "Ta", "Ta", "Ta", "Ta", "Ta", "Ta", "Ta", "Ta", "Ta", "Ta", "Ta", "Ta", "Ta", "Ta", "Si", "Ta", "Ta", "Ta", "Ta", "Ta", "Ta", "Ta", "Ta", "Ta", "Ta", "Ta", "Ta", "Ta", "Ta", "Ta", "Ta", "Ta", "Ta", "Ta", "Ta", "Ta", "Ta", "Ta", "Ta", "Ta", "Ta", "Ta", "Ta", "Ta", "Ta", "Ta", "Ta", "Ta", "Ta", "Ta", "Ta", "Ta", "Ta", "Ta", "Ta", "Ta", "Ta", "Ta", "Ta", "Ta", "Ta", "Ta", "Ta", "Ta", "Ta", "Ta", "Ta", "Ta", "Ta", "Ta", "Ta"], "cell": [[9.9156, 0.0, 0.0], [0.0, 7.390652, 0.0], [-0.110173, -1.354953, 21.16825]], "positions": [[2.343955, 5.756453, 16.464062], [0.712489, 3.468221, 17.22298], [2.36579, 1.202503, 17.744528], [0.706031, -0.965205, 18.601231], [2.352836, 4.167744, 19.381633], [0.700951, 1.936304, 20.097128], [2.34845, -0.253537, 20.820913], [0.804078, 6.233954, 0.436887], [2.447405, 4.032485, 1.190387], [0.797453, 1.825758, 1.929569], [2.445409, 6.936427, 2.65038], [0.796132, 4.758184, 3.537981], [2.409321, 2.519465, 4.152427], [0.772316, 0.199525, 4.699763], [2.391336, 2.848815, 15.150038], [0.743441, 0.516092, 15.158737], [2.453175, 5.739254, 13.819495], [0.777413, 3.449637, 13.064092], [2.417119, 1.176325, 12.558619], [0.782686, 6.365255, 11.657995], [2.434537, 4.1131, 10.897852], [0.787247, 1.885929, 10.182945], [2.42518, -0.363897, 9.429921], [0.788302, 4.828935, 8.576262], [2.426304, 2.591459, 7.982126], [0.811796, 0.350178, 7.293724], [2.464126, 5.582054, 6.083407], [0.792011, 3.512206, 6.068156], [5.64964, 5.752851, 16.464718], [4.016014, 3.465667, 17.221058], [5.672782, 1.202359, 17.742498], [4.011734, -0.964582, 18.594348], [5.659004, 4.165023, 19.3812], [4.001125, 1.934421, 20.084423], [5.655929, -0.25239, 20.811216], [4.103888, 6.235731, 0.435829], [5.760276, 4.044387, 1.160898], [4.085714, 1.819049, 1.86831], [5.751597, 6.943709, 2.633534], [4.072205, 4.773541, 3.489019], [5.748581, 2.519496, 3.966503], [4.072965, 0.272835, 4.733569], [5.703602, 2.839642, 15.155899], [4.046322, 0.514406, 15.166486], [5.762898, 5.735003, 13.823955], [4.07937, 3.446258, 13.081773], [5.729591, 1.17091, 12.577645], [4.080757, 6.36371, 11.677515], [5.74371, 4.12335, 10.928884], [4.075402, 1.867781, 10.257783], [5.747053, -0.363724, 9.483583], [4.069222, 4.835345, 8.621928], [5.754394, 2.565989, 8.152479], [4.108885, 0.327109, 7.363618], [5.750295, 5.602579, 6.058371], [4.205905, 3.240119, 6.060067], [8.957916, 5.75384, 16.462955], [7.325021, 3.46588, 17.221718], [8.980521, 1.202007, 17.744795], [7.316163, -0.96449, 18.593067], [8.965194, 4.167661, 19.381784], [7.315914, 1.93431, 20.084324], [8.963336, -0.253404, 20.820528], [7.419595, 6.235797, 0.436009], [9.073182, 4.032664, 1.18982], [7.424733, 1.819489, 1.867258], [9.057993, 6.937109, 2.649794], [7.435265, 4.774201, 3.487702], [9.086879, 2.520169, 4.150127], [7.387423, 0.274351, 4.732531], [9.013011, 2.846032, 15.150473], [7.354698, 0.510925, 15.169509], [9.072696, 5.737825, 13.81892], [7.391851, 3.445985, 13.080195], [9.042535, 1.174981, 12.559492], [7.400467, 6.363441, 11.677461], [9.053344, 4.113457, 10.89679], [7.414981, 1.867212, 10.258009], [9.069608, -0.364521, 9.428681], [7.423812, 4.836171, 8.620238], [9.081318, 2.589968, 7.982342], [7.424505, 0.325925, 7.362746], [9.035339, 5.588292, 6.083523], [7.295933, 3.24375, 6.057326]]}, "relaxed_by_dft_angstrom": {"symbols": ["Ta", "Ta", "Ta", "Ta", "Ta", "Ta", "Ta", "Ta", "Ta", "Ta", "Ta", "Ta", "Ta", "Ta", "Ta", "Ta", "Ta", "Ta", "Ta", "Ta", "Ta", "Ta", "Ta", "Ta", "Ta", "Ta", "Ta", "Si", "Ta", "Ta", "Ta", "Ta", "Ta", "Ta", "Ta", "Ta", "Ta", "Ta", "Ta", "Ta", "Ta", "Ta", "Ta", "Ta", "Ta", "Ta", "Ta", "Ta", "Ta", "Ta", "Ta", "Ta", "Ta", "Ta", "Ta", "Ta", "Ta", "Ta", "Ta", "Ta", "Ta", "Ta", "Ta", "Ta", "Ta", "Ta", "Ta", "Ta", "Ta", "Ta", "Ta", "Ta", "Ta", "Ta", "Ta", "Ta", "Ta", "Ta", "Ta", "Ta", "Ta", "Ta", "Ta", "Ta"], "cell": [[9.9156, 0.0, 0.0], [0.0, 7.390652, 0.0], [-0.110173, -1.354953, 21.16825]], "positions": [[2.370705, 5.686187, 16.42879], [0.723545, 3.399985, 17.236706], [2.375031, 1.140841, 17.742956], [0.719611, -1.026512, 18.572621], [2.363817, 4.113451, 19.380511], [0.714076, 1.875702, 20.091578], [2.362229, -0.321357, 20.807601], [0.81939, 6.167361, 0.405653], [2.458332, 3.960295, 1.192669], [0.815513, 1.753277, 1.916125], [2.491471, 6.877909, 2.59331], [0.807042, 4.672544, 3.534284], [2.409266, 2.442489, 4.157481], [0.810048, -0.004691, 4.609279], [2.391514, 2.846533, 15.160952], [0.740601, 0.515051, 15.170855], [2.413515, 5.822483, 13.784982], [0.758144, 3.542879, 13.094025], [2.408848, 1.266402, 12.567866], [0.763795, 6.471892, 11.650583], [2.413872, 4.21225, 10.912217], [0.769175, 1.965964, 10.223873], [2.395813, -0.246146, 9.418666], [0.778046, 4.950859, 8.582525], [2.412741, 2.715457, 8.0827], [0.767946, 0.53818, 7.172568], [2.45686, 5.53773, 6.102266], [0.7873, 3.434712, 6.111176], [5.674764, 5.68553, 16.444793], [4.027756, 3.398174, 17.245351], [5.681456, 1.140985, 17.743208], [4.023604, -1.024842, 18.577796], [5.672787, 4.110082, 19.391312], [4.013016, 1.873441, 20.091607], [5.670609, -0.316155, 20.80389], [4.121183, 6.170334, 0.428072], [5.77453, 3.982466, 1.171971], [4.121389, 1.75885, 1.867595], [5.769445, 6.881834, 2.630471], [4.082937, 4.70238, 3.498507], [5.763117, 2.457097, 4.011402], [4.098354, 0.219348, 4.720596], [5.699363, 2.846925, 15.171918], [4.045703, 0.520736, 15.175374], [5.722213, 5.819527, 13.80358], [4.060471, 3.537623, 13.107708], [5.716162, 1.259104, 12.576821], [4.06356, 6.455678, 11.667291], [5.723809, 4.219249, 10.944806], [4.075809, 1.956195, 10.27634], [5.727947, -0.262643, 9.482393], [4.074467, 4.935977, 8.62809], [5.736534, 2.664869, 8.158219], [4.050179, 0.434478, 7.335962], [5.751302, 5.570929, 6.063672], [4.153186, 3.226301, 6.079079], [8.978971, 5.687104, 16.428957], [7.335444, 3.398618, 17.246443], [8.987609, 1.140447, 17.743059], [7.330752, -1.025125, 18.578437], [8.983552, 4.112773, 19.381444], [7.330745, 1.873272, 20.091383], [8.979202, -0.321376, 20.807912], [7.432362, 6.170631, 0.427911], [9.091041, 3.961026, 1.192645], [7.4248, 1.760042, 1.866906], [9.0479, 6.879215, 2.593172], [7.446639, 4.701517, 3.4969], [9.117445, 2.444796, 4.149772], [7.43404, 0.222941, 4.719948], [9.005167, 2.847362, 15.160619], [7.35171, 0.519767, 15.174384], [9.029989, 5.822927, 13.784944], [7.37119, 3.537772, 13.106482], [9.024102, 1.265973, 12.568237], [7.379009, 6.455732, 11.6668], [9.035646, 4.212649, 10.91195], [7.375741, 1.956373, 10.276739], [9.061214, -0.246868, 9.417844], [7.389516, 4.938494, 8.628043], [9.057867, 2.719393, 8.084583], [7.410786, 0.432148, 7.333769], [9.041824, 5.544268, 6.103392], [7.351221, 3.225151, 6.073142]]}}], "run_times": ["r²SCAN equation of state in the DFT code (1 atoms): 13 s on 16 vCPUs (Intel Xeon).", "vibrations with the learned potential PET-OMat (128 atoms): 99 s on 16 vCPUs (AMD EPYC).", "search for sites, and vibrations, with the learned potential PET-OMat, 4 runs (80 to 128 atoms): 160 to 239 s each on 16 vCPUs (AMD EPYC).", "r²SCAN relaxation, 11 runs (80 to 128 atoms): 41 to 1,070 s each on 16 vCPUs (AMD EPYC, Intel Xeon).", "search for the boundary's structure with the learned potential PET-OMat, 3 runs (80 to 108 atoms): 35 to 61 s each on 16 vCPUs (AMD EPYC)."]}